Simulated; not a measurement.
{"material": "Hg in Al at 500 K", "family": "solutes at the grain boundaries of a chip's metals", "design": {"metal": "Al", "solute": "Hg", "kelvin": 500}, "subject": "A solute's segregation to high-angle grain boundaries of a metal", "method": "The DFT code: r²SCAN with PAW at 420 eV and Gaussian smearing of 0.2 eV, extrapolated to none, with spin where the host is Ni, and a starting spin on solutes that may keep one. One solute lies in a cube of 108 atoms, or at one of three high-angle boundaries in a periodic bicrystal of 88 to 100. The learned potential PET-OMat (or PET-MAD, for O and F in Ni) picks up to four sites at each, and DFT relaxes them. The boundaries' widths, the harmonic vibrations and the thermal expansion come from such a potential. White and Coghlan's isotherm combines the sites. Each energy is corrected, from DFT's stress, for the strain that the cell would release if the grain could swell or the boundary widen. The boundary's stiffness is the potential's.", "check_against_measurements": {"summary": "Fourteen pairs, eleven in Cu or Ni and one each in Al, Pt and Nb, were compared with tracer diffusion, Auger spectra, microanalysis and boundary energies (among them Divinski and co-workers' on Ag, Bi, Ge and Ni in Cu), whose methods can differ by 0.3 eV, and by 0.9 for Fe in Cu. The change between two solutes, which was tested only in Cu and Ni, was 0.28 eV off, against 0.46 for predicting no change (in Cu alone, 0.27 against 0.34), with 17 of 18 large changes in the right direction, and our values were on average 0.2 eV too strong, and up to 0.5, or 0.7 for Co in Nb, a metal that isn't offered because one of our boundaries in it is unsound. The measured values were about 0.6 of ours, so the error grows with the strength, and none stronger than −1.1 eV was checked outside Fe. In Fe, which isn't offered, ten pairs did worse than predicting no change (0.55 against 0.35). Six more pairs, whose measurements are probably only bounds, came out 0.2 to 0.7 eV stronger than those, and nothing checks a solute in Ag, the deepest site or the added volume. The clean boundaries' energies, which the reports print, failed a check against hot metals (0.92 J/m² in Cu, against 0.63).", "properties": {"free energy of segregation to the boundaries": {"bar": "missed, with an error in a change of 0.28 eV on the fourteen pairs that we picked after seeing the measurements and before calculating, which is just at the bar and beats the 0.46 of predicting no change, and of 0.47 eV, with 12 of 18 large changes in the right direction, under the rules as first written, where predicting no change gives 0.39", "least_change_taken_as_resolved": "0.55 eV"}}, "failed": {"a clean boundary's energy": "an error in a change of 0.60 in the logarithm, against a bar of 0.30 and 0.50 for predicting no change"}}, "limits": "Three ordered boundaries stand for a polycrystal's. The sites fill independently, so solutes neither attract nor repel one another, beyond their own images 7 to 10 Å away. Whether the solute would dissolve or precipitate isn't tested. A site is set aside if the boundary rebuilds around it and stays so without the solute. In the small cell one grain can slide about 1 Å towards a solute. Such sites are kept, and their number is rough. A solute with no preference comes out near −0.05 eV, since the sites that are counted can make several monolayers. A solute with spin starts from one state in each cell, and no lower one is sought. In test cells of non-magnetic metals, of which only Cu's had a grain boundary, other starts lowered none by more than 0.13 eV, except Co in Au (0.7 eV).", "values": [{"property": "volume that one dissolved atom adds", "value": 7.313, "unit": "Å³"}, {"property": "free energy of segregation to the boundaries", "value": -0.433, "unit": "eV"}, {"property": "segregation energy at the deepest site that was calculated", "value": -0.595, "unit": "eV"}], "free_energy_of_segregation_eV_by_kelvin": {"400": -0.451, "500": -0.433, "600": -0.417, "700": -0.402, "800": -0.387, "900": -0.373}, "report": "Al is fcc here, with a = 3.993 Å and a bulk modulus of 92 GPa.\nIn the grain, Hg (in place of one Al, 12 neighbours at 2.88 Å and the next at 4.00) changes the volume by +7.31 Å³, or +46% of one Al atom's. The learned potential PET-OMat relaxed that cell, and r²SCAN relaxed it further.\nThe energy to move one Hg from the grain to each site, without vibrations, so that a negative one attracts it. The learned potential PET-OMat picked and first relaxed these sites, and r²SCAN in the DFT code relaxed them further wherever its forces asked for that. A site's number names a place in that clean boundary, and is the same for every solute in this metal. Its count can take in other sites that are nearly alike.\n  Σ5(210) tilt, clean 0.66 J/m² at 0 K:\n    -0.59 eV, counted as 5.6 sites/nm² (in place of one Al, 0.1 Å from site 2, 12 neighbours at 2.91–3.13 Å and the next at 3.99)\n    -0.55 eV, counted as 11.2 sites/nm² (in place of one Al, 0.1 Å from site 1, with like sites only 2.54 Å apart, 10 neighbours at 2.55–3.14 Å and the next at 3.91)\n    -0.43 eV, counted as 11.2 sites/nm² (in place of one Al, 0.2 Å from site 3, 11 neighbours at 2.78–3.08 Å and the next at 3.80)\n    -0.11 eV, counted as 5.6 sites/nm² (interstitial, 9 neighbours at 2.58–2.95 Å and the next at 3.37)\n  Σ9(221) tilt, clean 0.61 J/m² at 0 K:\n    -0.54 eV, counted as 8.4 sites/nm² (in place of one Al, 0.1 Å from site 1, with like sites only 2.82 Å apart, 10 neighbours at 2.65–2.94 Å and the next at 3.85)\n    -0.48 eV, counted as 4.2 sites/nm² (in place of one Al, 0.2 Å from site 2, with like sites only 2.82 Å apart, 10 neighbours at 2.62–3.26 Å and the next at 3.86)\n    -0.42 eV, counted as 8.4 sites/nm² (in place of one Al, 0.6 Å from site 4, with like sites only 2.82 Å apart, 14 neighbours at 2.78–3.54 Å and the next at 4.17)\n    +0.16 eV, counted as 4.2 sites/nm² (interstitial, with like sites only 2.81 Å apart, 8 neighbours at 2.60–2.95 Å and the next at 3.41)\n    Sites set aside, since the metal stayed rebuilt in the potential once the solute was gone: 1.\n  Σ5(100) twist, clean 0.49 J/m² at 0 K:\n    -0.49 eV, counted as 20.1 sites/nm² (in place of one Al, 0.1 Å from site 1, with like sites only 2.62 Å apart, 10 neighbours at 2.62–2.96 Å and the next at 3.61)\n    -0.36 eV, counted as 5.0 sites/nm² (in place of one Al, 0.1 Å from site 2, 12 neighbours at 2.89–3.07 Å and the next at 3.98)\n    -0.02 eV, counted as 20.1 sites/nm² (in place of one Al, 0.1 Å from site 3, with like sites only 2.79 Å apart, 12 neighbours at 2.78–2.99 Å and the next at 3.90)\nTo the three boundaries together, at 500 K and a quarter of a monolayer, the free energy of segregation is -0.43 eV. It would be -0.54 without the vibrations and thermal expansion, which are the learned potential's, on the structures that it relaxed.", "cells": [{"cell": "clean grain", "dft_version": "0.2.0", "k_mesh": [8, 8, 8], "energy_eV": -58364.29508489518, "stress_GPa": [[-0.036, 0.0, -0.0], [0.0, -0.036, 0.0], [-0.0, 0.0, -0.036]], "total_site_moment_bohr_magnetons": 0.0, "start_made_by": "the ideal lattice", "start_angstrom": {"symbols": ["Al", "Al", "Al", "Al", "Al", "Al", "Al", "Al", "Al", "Al", "Al", "Al", "Al", "Al", "Al", "Al", "Al", "Al", "Al", "Al", "Al", "Al", "Al", "Al", "Al", "Al", "Al", "Al", "Al", "Al", "Al", "Al", "Al", "Al", "Al", "Al", "Al", "Al", "Al", "Al", "Al", "Al", "Al", "Al", "Al", "Al", "Al", "Al", "Al", "Al", "Al", "Al", "Al", "Al", "Al", "Al", "Al", "Al", "Al", "Al", "Al", "Al", "Al", "Al", "Al", "Al", "Al", "Al", "Al", "Al", "Al", "Al", "Al", "Al", "Al", "Al", "Al", "Al", "Al", "Al", "Al", "Al", "Al", "Al", "Al", "Al", "Al", "Al", "Al", "Al", "Al", "Al", "Al", "Al", "Al", "Al", "Al", "Al", "Al", "Al", "Al", "Al", "Al", "Al", "Al", "Al", "Al", "Al"], "cell": [[11.9796, 0.0, 0.0], [0.0, 11.9796, 0.0], [0.0, 0.0, 11.9796]], "positions": [[0.0, 0.0, 0.0], [0.0, 1.9966, 1.9966], [1.9966, 0.0, 1.9966], [1.9966, 1.9966, 0.0], [0.0, 0.0, 3.9932], [0.0, 1.9966, 5.9898], [1.9966, 0.0, 5.9898], [1.9966, 1.9966, 3.9932], [0.0, 0.0, 7.9864], [0.0, 1.9966, 9.983], [1.9966, 0.0, 9.983], [1.9966, 1.9966, 7.9864], [0.0, 3.9932, 0.0], [0.0, 5.9898, 1.9966], [1.9966, 3.9932, 1.9966], [1.9966, 5.9898, 0.0], [0.0, 3.9932, 3.9932], [0.0, 5.9898, 5.9898], [1.9966, 3.9932, 5.9898], [1.9966, 5.9898, 3.9932], [0.0, 3.9932, 7.9864], [0.0, 5.9898, 9.983], [1.9966, 3.9932, 9.983], [1.9966, 5.9898, 7.9864], [0.0, 7.9864, 0.0], [0.0, 9.983, 1.9966], [1.9966, 7.9864, 1.9966], [1.9966, 9.983, 0.0], [0.0, 7.9864, 3.9932], [0.0, 9.983, 5.9898], [1.9966, 7.9864, 5.9898], [1.9966, 9.983, 3.9932], [0.0, 7.9864, 7.9864], [0.0, 9.983, 9.983], [1.9966, 7.9864, 9.983], [1.9966, 9.983, 7.9864], [3.9932, 0.0, 0.0], [3.9932, 1.9966, 1.9966], [5.9898, 0.0, 1.9966], [5.9898, 1.9966, 0.0], [3.9932, 0.0, 3.9932], [3.9932, 1.9966, 5.9898], [5.9898, 0.0, 5.9898], [5.9898, 1.9966, 3.9932], [3.9932, 0.0, 7.9864], [3.9932, 1.9966, 9.983], [5.9898, 0.0, 9.983], [5.9898, 1.9966, 7.9864], [3.9932, 3.9932, 0.0], [3.9932, 5.9898, 1.9966], [5.9898, 3.9932, 1.9966], [5.9898, 5.9898, 0.0], [3.9932, 3.9932, 3.9932], [3.9932, 5.9898, 5.9898], [5.9898, 3.9932, 5.9898], [5.9898, 5.9898, 3.9932], [3.9932, 3.9932, 7.9864], [3.9932, 5.9898, 9.983], [5.9898, 3.9932, 9.983], [5.9898, 5.9898, 7.9864], [3.9932, 7.9864, 0.0], [3.9932, 9.983, 1.9966], [5.9898, 7.9864, 1.9966], [5.9898, 9.983, 0.0], [3.9932, 7.9864, 3.9932], [3.9932, 9.983, 5.9898], [5.9898, 7.9864, 5.9898], [5.9898, 9.983, 3.9932], [3.9932, 7.9864, 7.9864], [3.9932, 9.983, 9.983], [5.9898, 7.9864, 9.983], [5.9898, 9.983, 7.9864], [7.9864, 0.0, 0.0], [7.9864, 1.9966, 1.9966], [9.983, 0.0, 1.9966], [9.983, 1.9966, 0.0], [7.9864, 0.0, 3.9932], [7.9864, 1.9966, 5.9898], [9.983, 0.0, 5.9898], [9.983, 1.9966, 3.9932], [7.9864, 0.0, 7.9864], [7.9864, 1.9966, 9.983], [9.983, 0.0, 9.983], [9.983, 1.9966, 7.9864], [7.9864, 3.9932, 0.0], [7.9864, 5.9898, 1.9966], [9.983, 3.9932, 1.9966], [9.983, 5.9898, 0.0], [7.9864, 3.9932, 3.9932], [7.9864, 5.9898, 5.9898], [9.983, 3.9932, 5.9898], [9.983, 5.9898, 3.9932], [7.9864, 3.9932, 7.9864], [7.9864, 5.9898, 9.983], [9.983, 3.9932, 9.983], [9.983, 5.9898, 7.9864], [7.9864, 7.9864, 0.0], [7.9864, 9.983, 1.9966], [9.983, 7.9864, 1.9966], [9.983, 9.983, 0.0], [7.9864, 7.9864, 3.9932], [7.9864, 9.983, 5.9898], [9.983, 7.9864, 5.9898], [9.983, 9.983, 3.9932], [7.9864, 7.9864, 7.9864], [7.9864, 9.983, 9.983], [9.983, 7.9864, 9.983], [9.983, 9.983, 7.9864]]}, "relaxed_by_dft_angstrom": {"symbols": ["Al", "Al", "Al", "Al", "Al", "Al", "Al", "Al", "Al", "Al", "Al", "Al", "Al", "Al", "Al", "Al", "Al", "Al", "Al", "Al", "Al", "Al", "Al", "Al", "Al", "Al", "Al", "Al", "Al", "Al", "Al", "Al", "Al", "Al", "Al", "Al", "Al", "Al", "Al", "Al", "Al", "Al", "Al", "Al", "Al", "Al", "Al", "Al", "Al", "Al", "Al", "Al", "Al", "Al", "Al", "Al", "Al", "Al", "Al", "Al", "Al", "Al", "Al", "Al", "Al", "Al", "Al", "Al", "Al", "Al", "Al", "Al", "Al", "Al", "Al", "Al", "Al", "Al", "Al", "Al", "Al", "Al", "Al", "Al", "Al", "Al", "Al", "Al", "Al", "Al", "Al", "Al", "Al", "Al", "Al", "Al", "Al", "Al", "Al", "Al", "Al", "Al", "Al", "Al", "Al", "Al", "Al", "Al"], "cell": [[11.9796, 0.0, 0.0], [0.0, 11.9796, 0.0], [0.0, 0.0, 11.9796]], "positions": [[0.0, 0.0, -0.0], [0.0, 1.9966, 1.9966], [1.9966, 0.0, 1.9966], [1.9966, 1.9966, -0.0], [0.0, 0.0, 3.9932], [0.0, 1.9966, 5.9898], [1.9966, 0.0, 5.9898], [1.9966, 1.9966, 3.9932], [0.0, 0.0, 7.9864], [0.0, 1.9966, 9.983], [1.9966, 0.0, 9.983], [1.9966, 1.9966, 7.9864], [0.0, 3.9932, -0.0], [0.0, 5.9898, 1.9966], [1.9966, 3.9932, 1.9966], [1.9966, 5.9898, -0.0], [0.0, 3.9932, 3.9932], [0.0, 5.9898, 5.9898], [1.9966, 3.9932, 5.9898], [1.9966, 5.9898, 3.9932], [0.0, 3.9932, 7.9864], [0.0, 5.9898, 9.983], [1.9966, 3.9932, 9.983], [1.9966, 5.9898, 7.9864], [0.0, 7.9864, -0.0], [0.0, 9.983, 1.9966], [1.9966, 7.9864, 1.9966], [1.9966, 9.983, -0.0], [0.0, 7.9864, 3.9932], [0.0, 9.983, 5.9898], [1.9966, 7.9864, 5.9898], [1.9966, 9.983, 3.9932], [0.0, 7.9864, 7.9864], [0.0, 9.983, 9.983], [1.9966, 7.9864, 9.983], [1.9966, 9.983, 7.9864], [3.9932, 0.0, -0.0], [3.9932, 1.9966, 1.9966], [5.9898, 0.0, 1.9966], [5.9898, 1.9966, -0.0], [3.9932, 0.0, 3.9932], [3.9932, 1.9966, 5.9898], [5.9898, 0.0, 5.9898], [5.9898, 1.9966, 3.9932], [3.9932, 0.0, 7.9864], [3.9932, 1.9966, 9.983], [5.9898, 0.0, 9.983], [5.9898, 1.9966, 7.9864], [3.9932, 3.9932, -0.0], [3.9932, 5.9898, 1.9966], [5.9898, 3.9932, 1.9966], [5.9898, 5.9898, -0.0], [3.9932, 3.9932, 3.9932], [3.9932, 5.9898, 5.9898], [5.9898, 3.9932, 5.9898], [5.9898, 5.9898, 3.9932], [3.9932, 3.9932, 7.9864], [3.9932, 5.9898, 9.983], [5.9898, 3.9932, 9.983], [5.9898, 5.9898, 7.9864], [3.9932, 7.9864, -0.0], [3.9932, 9.983, 1.9966], [5.9898, 7.9864, 1.9966], [5.9898, 9.983, -0.0], [3.9932, 7.9864, 3.9932], [3.9932, 9.983, 5.9898], [5.9898, 7.9864, 5.9898], [5.9898, 9.983, 3.9932], [3.9932, 7.9864, 7.9864], [3.9932, 9.983, 9.983], [5.9898, 7.9864, 9.983], [5.9898, 9.983, 7.9864], [7.9864, 0.0, -0.0], [7.9864, 1.9966, 1.9966], [9.983, 0.0, 1.9966], [9.983, 1.9966, -0.0], [7.9864, 0.0, 3.9932], [7.9864, 1.9966, 5.9898], [9.983, 0.0, 5.9898], [9.983, 1.9966, 3.9932], [7.9864, 0.0, 7.9864], [7.9864, 1.9966, 9.983], [9.983, 0.0, 9.983], [9.983, 1.9966, 7.9864], [7.9864, 3.9932, -0.0], [7.9864, 5.9898, 1.9966], [9.983, 3.9932, 1.9966], [9.983, 5.9898, -0.0], [7.9864, 3.9932, 3.9932], [7.9864, 5.9898, 5.9898], [9.983, 3.9932, 5.9898], [9.983, 5.9898, 3.9932], [7.9864, 3.9932, 7.9864], [7.9864, 5.9898, 9.983], [9.983, 3.9932, 9.983], [9.983, 5.9898, 7.9864], [7.9864, 7.9864, -0.0], [7.9864, 9.983, 1.9966], [9.983, 7.9864, 1.9966], [9.983, 9.983, -0.0], [7.9864, 7.9864, 3.9932], [7.9864, 9.983, 5.9898], [9.983, 7.9864, 5.9898], [9.983, 9.983, 3.9932], [7.9864, 7.9864, 7.9864], [7.9864, 9.983, 9.983], [9.983, 7.9864, 9.983], [9.983, 9.983, 7.9864]]}}, {"cell": "grain with one Hg", "site": "in place of one Al, 12 neighbours at 2.88 Å and the next at 4.00", "energy_from_the_grain_eV": 0.0, "k_mesh": [8, 8, 8], "energy_eV": -71650.81012657518, "stress_GPa": [[-0.4265, 0.0, -0.0], [0.0, -0.4265, -0.0], [-0.0, -0.0, -0.4265]], "total_site_moment_bohr_magnetons": 0.0, "start_made_by": "relaxation in the learned potential PET-OMat", "start_angstrom": {"symbols": ["Hg", "Al", "Al", "Al", "Al", "Al", "Al", "Al", "Al", "Al", "Al", "Al", "Al", "Al", "Al", "Al", "Al", "Al", "Al", "Al", "Al", "Al", "Al", "Al", "Al", "Al", "Al", "Al", "Al", "Al", "Al", "Al", "Al", "Al", "Al", "Al", "Al", "Al", "Al", "Al", "Al", "Al", "Al", "Al", "Al", "Al", "Al", "Al", "Al", "Al", "Al", "Al", "Al", "Al", "Al", "Al", "Al", "Al", "Al", "Al", "Al", "Al", "Al", "Al", "Al", "Al", "Al", "Al", "Al", "Al", "Al", "Al", "Al", "Al", "Al", "Al", "Al", "Al", "Al", "Al", "Al", "Al", "Al", "Al", "Al", "Al", "Al", "Al", "Al", "Al", "Al", "Al", "Al", "Al", "Al", "Al", "Al", "Al", "Al", "Al", "Al", "Al", "Al", "Al", "Al", "Al", "Al", "Al"], "cell": [[11.9796, 0.0, 0.0], [0.0, 11.9796, 0.0], [0.0, 0.0, 11.9796]], "positions": [[0.001141, 0.002503, 0.005775], [0.001141, 2.045255, 2.048527], [2.043894, 0.002503, 2.048527], [2.043894, 2.045255, 0.005775], [0.001141, 0.002503, 3.991194], [0.001141, 1.996482, 5.995575], [1.99512, 0.002503, 5.995575], [2.003683, 2.005045, 4.006822], [0.001141, 0.002503, 7.999957], [0.001141, 2.045255, 9.942623], [2.043894, 0.002503, 9.942623], [2.003683, 2.005045, 7.984328], [0.001141, 3.987922, 0.005775], [0.001141, 5.992303, 1.999754], [2.003683, 4.00355, 2.008317], [1.99512, 5.992303, 0.005775], [0.001141, 4.0109, 4.014172], [0.001141, 5.992303, 5.995575], [2.001332, 3.999042, 5.995575], [2.001332, 5.992303, 4.002314], [0.001141, 4.0109, 7.976978], [0.001141, 5.992303, 9.991397], [2.003683, 4.00355, 9.982833], [2.001332, 5.992303, 7.988836], [0.001141, 7.996685, 0.005775], [0.001141, 9.939351, 2.048527], [2.003683, 7.981056, 2.008317], [2.043894, 9.939351, 0.005775], [0.001141, 7.973706, 4.014172], [0.001141, 9.988125, 5.995575], [2.001332, 7.985564, 5.995575], [2.003683, 9.979561, 4.006822], [0.001141, 7.973706, 7.976978], [0.001141, 9.939351, 9.942623], [2.003683, 7.981056, 9.982833], [2.003683, 9.979561, 7.984328], [3.98656, 0.002503, 0.005775], [4.002188, 2.005045, 2.008317], [5.990941, 0.002503, 1.999754], [5.990941, 1.996482, 0.005775], [4.009539, 0.002503, 4.014172], [3.99768, 2.002694, 5.995575], [5.990941, 0.002503, 5.995575], [5.990941, 2.002694, 4.002314], [4.009539, 0.002503, 7.976978], [4.002188, 2.005045, 9.982833], [5.990941, 0.002503, 9.991397], [5.990941, 2.002694, 7.988836], [4.009539, 4.0109, 0.005775], [3.99768, 5.992303, 2.005966], [5.990941, 3.999042, 2.005966], [5.990941, 5.992303, 0.005775], [3.996537, 3.997899, 4.001171], [3.995979, 5.992303, 5.995575], [5.990941, 3.99734, 5.995575], [5.990941, 5.992303, 4.000612], [3.996537, 3.997899, 7.989979], [3.99768, 5.992303, 9.985185], [5.990941, 3.999042, 9.985185], [5.990941, 5.992303, 7.990538], [4.009539, 7.973706, 0.005775], [4.002188, 9.979561, 2.008317], [5.990941, 7.985564, 2.005966], [5.990941, 9.988125, 0.005775], [3.996537, 7.986707, 4.001171], [3.99768, 9.981913, 5.995575], [5.990941, 7.987266, 5.995575], [5.990941, 9.981913, 4.002314], [3.996537, 7.986707, 7.989979], [4.002188, 9.979561, 9.982833], [5.990941, 7.985564, 9.985185], [5.990941, 9.981913, 7.988836], [7.995323, 0.002503, 0.005775], [7.979695, 2.005045, 2.008317], [9.937989, 0.002503, 2.048527], [9.937989, 2.045255, 0.005775], [7.972344, 0.002503, 4.014172], [7.984203, 2.002694, 5.995575], [9.986763, 0.002503, 5.995575], [9.9782, 2.005045, 4.006822], [7.972344, 0.002503, 7.976978], [7.979695, 2.005045, 9.982833], [9.937989, 0.002503, 9.942623], [9.9782, 2.005045, 7.984328], [7.972344, 4.0109, 0.005775], [7.984203, 5.992303, 2.005966], [9.9782, 4.00355, 2.008317], [9.986763, 5.992303, 0.005775], [7.985346, 3.997899, 4.001171], [7.985904, 5.992303, 5.995575], [9.980551, 3.999042, 5.995575], [9.980551, 5.992303, 4.002314], [7.985346, 3.997899, 7.989979], [7.984203, 5.992303, 9.985185], [9.9782, 4.00355, 9.982833], [9.980551, 5.992303, 7.988836], [7.972344, 7.973706, 0.005775], [7.979695, 9.979561, 2.008317], [9.9782, 7.981056, 2.008317], [9.937989, 9.939351, 0.005775], [7.985346, 7.986707, 4.001171], [7.984203, 9.981913, 5.995575], [9.980551, 7.985564, 5.995575], [9.9782, 9.979561, 4.006822], [7.985346, 7.986707, 7.989979], [7.979695, 9.979561, 9.982833], [9.9782, 7.981056, 9.982833], [9.9782, 9.979561, 7.984328]]}, "relaxed_by_dft_angstrom": {"symbols": ["Hg", "Al", "Al", "Al", "Al", "Al", "Al", "Al", "Al", "Al", "Al", "Al", "Al", "Al", "Al", "Al", "Al", "Al", "Al", "Al", "Al", "Al", "Al", "Al", "Al", "Al", "Al", "Al", "Al", "Al", "Al", "Al", "Al", "Al", "Al", "Al", "Al", "Al", "Al", "Al", "Al", "Al", "Al", "Al", "Al", "Al", "Al", "Al", "Al", "Al", "Al", "Al", "Al", "Al", "Al", "Al", "Al", "Al", "Al", "Al", "Al", "Al", "Al", "Al", "Al", "Al", "Al", "Al", "Al", "Al", "Al", "Al", "Al", "Al", "Al", "Al", "Al", "Al", "Al", "Al", "Al", "Al", "Al", "Al", "Al", "Al", "Al", "Al", "Al", "Al", "Al", "Al", "Al", "Al", "Al", "Al", "Al", "Al", "Al", "Al", "Al", "Al", "Al", "Al", "Al", "Al", "Al", "Al"], "cell": [[11.9796, 0.0, 0.0], [0.0, 11.9796, 0.0], [0.0, 0.0, 11.9796]], "positions": [[0.001141, 0.002503, 0.005775], [0.001141, 2.039149, 2.042421], [2.037788, 0.002503, 2.042421], [2.037788, 2.039149, 0.005775], [0.001141, 0.002503, 4.006491], [0.001141, 2.002118, 5.995575], [2.000757, 0.002503, 5.995575], [2.0028, 2.004162, 4.005833], [0.001141, 0.002503, 7.98466], [0.001141, 2.039149, 9.948729], [2.037788, 0.002503, 9.948729], [2.0028, 2.004162, 7.985317], [0.001141, 4.003219, 0.005775], [0.001141, 5.992303, 2.00539], [2.0028, 4.002561, 2.007434], [2.000757, 5.992303, 0.005775], [0.001141, 4.007831, 4.011103], [0.001141, 5.992303, 5.995575], [2.002214, 3.999357, 5.995575], [2.002214, 5.992303, 4.002629], [0.001141, 4.007831, 7.980047], [0.001141, 5.992303, 9.98576], [2.0028, 4.002561, 9.983716], [2.002214, 5.992303, 7.988521], [0.001141, 7.981388, 0.005775], [0.001141, 9.945457, 2.042421], [2.0028, 7.982045, 2.007434], [2.037788, 9.945457, 0.005775], [0.001141, 7.976775, 4.011103], [0.001141, 9.982488, 5.995575], [2.002214, 7.985249, 5.995575], [2.0028, 9.980444, 4.005833], [0.001141, 7.976775, 7.980047], [0.001141, 9.945457, 9.948729], [2.0028, 7.982045, 9.983716], [2.0028, 9.980444, 7.985317], [4.001857, 0.002503, 0.005775], [4.0012, 2.004162, 2.007434], [5.990941, 0.002503, 2.00539], [5.990941, 2.002118, 0.005775], [4.006469, 0.002503, 4.011103], [3.997995, 2.003576, 5.995575], [5.990941, 0.002503, 5.995575], [5.990941, 2.003576, 4.002629], [4.006469, 0.002503, 7.980047], [4.0012, 2.004162, 9.983716], [5.990941, 0.002503, 9.98576], [5.990941, 2.003576, 7.988521], [4.006469, 4.007831, 0.005775], [3.997995, 5.992303, 2.006848], [5.990941, 3.999357, 2.006848], [5.990941, 5.992303, 0.005775], [3.996168, 3.997529, 4.000801], [3.998143, 5.992303, 5.995575], [5.990941, 3.999505, 5.995575], [5.990941, 5.992303, 4.002777], [3.996168, 3.997529, 7.990349], [3.997995, 5.992303, 9.984302], [5.990941, 3.999357, 9.984302], [5.990941, 5.992303, 7.988373], [4.006469, 7.976775, 0.005775], [4.0012, 9.980444, 2.007434], [5.990941, 7.985249, 2.006848], [5.990941, 9.982488, 0.005775], [3.996168, 7.987077, 4.000801], [3.997995, 9.98103, 5.995575], [5.990941, 7.985101, 5.995575], [5.990941, 9.98103, 4.002629], [3.996168, 7.987077, 7.990349], [4.0012, 9.980444, 9.983716], [5.990941, 7.985249, 9.984302], [5.990941, 9.98103, 7.988521], [7.980026, 0.002503, 0.005775], [7.980683, 2.004162, 2.007434], [9.944095, 0.002503, 2.042421], [9.944095, 2.039149, 0.005775], [7.975413, 0.002503, 4.011103], [7.983888, 2.003576, 5.995575], [9.981126, 0.002503, 5.995575], [9.979082, 2.004162, 4.005833], [7.975413, 0.002503, 7.980047], [7.980683, 2.004162, 9.983716], [9.944095, 0.002503, 9.948729], [9.979082, 2.004162, 7.985317], [7.975413, 4.007831, 0.005775], [7.983888, 5.992303, 2.006848], [9.979082, 4.002561, 2.007434], [9.981126, 5.992303, 0.005775], [7.985715, 3.997529, 4.000801], [7.98374, 5.992303, 5.995575], [9.979669, 3.999357, 5.995575], [9.979669, 5.992303, 4.002629], [7.985715, 3.997529, 7.990349], [7.983888, 5.992303, 9.984302], [9.979082, 4.002561, 9.983716], [9.979669, 5.992303, 7.988521], [7.975413, 7.976775, 0.005775], [7.980683, 9.980444, 2.007434], [9.979082, 7.982045, 2.007434], [9.944095, 9.945457, 0.005775], [7.985715, 7.987077, 4.000801], [7.983888, 9.98103, 5.995575], [9.979669, 7.985249, 5.995575], [9.979082, 9.980444, 4.005833], [7.985715, 7.987077, 7.990349], [7.980683, 9.980444, 9.983716], [9.979082, 7.982045, 9.983716], [9.979082, 9.980444, 7.985317]]}}, {"cell": "clean Σ5(210) tilt boundary", "dft_version": "0.2.0", "k_mesh": [6, 6, 3], "energy_eV": -47550.19484533505, "stress_GPa": [[1.1474, -0.0081, -0.0305], [-0.0081, 1.0438, -0.0202], [-0.0305, -0.0202, -0.1638]], "total_site_moment_bohr_magnetons": 0.0, "start_made_by": "relaxation in the learned potential PET-OMat", "start_angstrom": {"symbols": ["Al", "Al", "Al", "Al", "Al", "Al", "Al", "Al", "Al", "Al", "Al", "Al", "Al", "Al", "Al", "Al", "Al", "Al", "Al", "Al", "Al", "Al", "Al", "Al", "Al", "Al", "Al", "Al", "Al", "Al", "Al", "Al", "Al", "Al", "Al", "Al", "Al", "Al", "Al", "Al", "Al", "Al", "Al", "Al", "Al", "Al", "Al", "Al", "Al", "Al", "Al", "Al", "Al", "Al", "Al", "Al", "Al", "Al", "Al", "Al", "Al", "Al", "Al", "Al", "Al", "Al", "Al", "Al", "Al", "Al", "Al", "Al", "Al", "Al", "Al", "Al", "Al", "Al", "Al", "Al", "Al", "Al", "Al", "Al", "Al", "Al", "Al", "Al"], "cell": [[7.9864, 0.0, 0.0], [0.0, 8.929067, 0.0], [1.963323, -0.967316, 20.647925]], "positions": [[3.969121, 7.983656, 16.327994], [3.970422, 5.319845, 17.03033], [1.972177, 7.093885, 17.963649], [1.97211, 4.444408, 18.904418], [3.968736, 6.201106, 19.753597], [9.958331, -0.945847, 20.659217], [2.005004, 1.803582, 0.916911], [4.00163, 3.560279, 1.76609], [4.001562, 0.910802, 2.706859], [2.003317, 2.684842, 3.640178], [2.004619, 0.021032, 4.342514], [1.979569, 6.159783, 15.052795], [3.98274, 8.010216, 13.777139], [1.985715, 0.882248, 13.066823], [1.986866, 7.1207, 12.142896], [3.984285, 0.014464, 11.191094], [7.97837, 6.23461, 10.335254], [1.989455, 7.990224, 9.479414], [3.986874, 0.883988, 8.527612], [3.988024, 7.122439, 7.603685], [1.990999, -0.005528, 6.893369], [3.99417, 1.844905, 5.617713], [5.965721, 3.519122, 16.327994], [5.967022, 0.855312, 17.03033], [3.968777, 2.629352, 17.963649], [3.96871, -0.020125, 18.904418], [5.965336, 1.736572, 19.753597], [3.968531, 3.518686, 20.659217], [4.001604, 6.268115, 0.916911], [5.99823, 8.024813, 1.76609], [5.998162, 5.375336, 2.706859], [3.999917, 7.149376, 3.640178], [4.001219, 4.485565, 4.342514], [3.976169, 1.695249, 15.052795], [5.97934, 3.545683, 13.777139], [3.982315, 5.346782, 13.066823], [3.983466, 2.656167, 12.142896], [5.980885, 4.478997, 11.191094], [1.98857, 1.770077, 10.335254], [3.986055, 3.52569, 9.479414], [5.983474, 5.348521, 8.527612], [5.984624, 2.657906, 7.603685], [3.987599, 4.459005, 6.893369], [5.99077, 6.309438, 5.617713], [7.962321, 7.983656, 16.327994], [7.963622, 5.319845, 17.03033], [5.965377, 7.093885, 17.963649], [5.96531, 4.444408, 18.904418], [7.961936, 6.201106, 19.753597], [5.965131, -0.945847, 20.659217], [5.998204, 1.803582, 0.916911], [7.99483, 3.560279, 1.76609], [7.994762, 0.910802, 2.706859], [5.996517, 2.684842, 3.640178], [5.997819, 0.021032, 4.342514], [5.972769, 6.159783, 15.052795], [7.97594, 8.010216, 13.777139], [5.978915, 0.882248, 13.066823], [5.980066, 7.1207, 12.142896], [7.977485, 0.014464, 11.191094], [3.98517, 6.23461, 10.335254], [5.982655, 7.990224, 9.479414], [7.980074, 0.883988, 8.527612], [7.981224, 7.122439, 7.603685], [5.984199, -0.005528, 6.893369], [7.98737, 1.844905, 5.617713], [1.972521, 3.519122, 16.327994], [1.973822, 0.855312, 17.03033], [7.961977, 2.629352, 17.963649], [7.96191, -0.020125, 18.904418], [1.972136, 1.736572, 19.753597], [7.961731, 3.518686, 20.659217], [7.994804, 6.268115, 0.916911], [2.00503, 8.024813, 1.76609], [2.004962, 5.375336, 2.706859], [7.993117, 7.149376, 3.640178], [7.994419, 4.485565, 4.342514], [7.969369, 1.695249, 15.052795], [1.98614, 3.545683, 13.777139], [7.975515, 5.346782, 13.066823], [7.976666, 2.656167, 12.142896], [1.987685, 4.478997, 11.191094], [5.98177, 1.770077, 10.335254], [7.979255, 3.52569, 9.479414], [1.990274, 5.348521, 8.527612], [1.991424, 2.657906, 7.603685], [7.980799, 4.459005, 6.893369], [1.99757, 6.309438, 5.617713]]}, "relaxed_by_dft_angstrom": {"symbols": ["Al", "Al", "Al", "Al", "Al", "Al", "Al", "Al", "Al", "Al", "Al", "Al", "Al", "Al", "Al", "Al", "Al", "Al", "Al", "Al", "Al", "Al", "Al", "Al", "Al", "Al", "Al", "Al", "Al", "Al", "Al", "Al", "Al", "Al", "Al", "Al", "Al", "Al", "Al", "Al", "Al", "Al", "Al", "Al", "Al", "Al", "Al", "Al", "Al", "Al", "Al", "Al", "Al", "Al", "Al", "Al", "Al", "Al", "Al", "Al", "Al", "Al", "Al", "Al", "Al", "Al", "Al", "Al", "Al", "Al", "Al", "Al", "Al", "Al", "Al", "Al", "Al", "Al", "Al", "Al", "Al", "Al", "Al", "Al", "Al", "Al", "Al", "Al"], "cell": [[7.9864, 0.0, 0.0], [0.0, 8.929067, 0.0], [1.963323, -0.967316, 20.647925]], "positions": [[3.97259, 7.97898, 16.325213], [3.972203, 5.308927, 17.015453], [1.974022, 7.07277, 17.953382], [1.972997, 4.421212, 18.898987], [3.969067, 6.188509, 19.753048], [9.958331, -0.945848, 20.659217], [2.004673, 1.816178, 0.91746], [4.000743, 3.583476, 1.771521], [3.999718, 0.931918, 2.717126], [2.001537, 2.695761, 3.655055], [2.00115, 0.025707, 4.345295], [1.978063, 6.17674, 15.056726], [3.980667, 8.007582, 13.782592], [1.9841, 0.87279, 13.089037], [1.985766, 7.104908, 12.143829], [3.983712, 0.001213, 11.19996], [7.97837, 6.234611, 10.335254], [1.990027, 8.003474, 9.470548], [3.987973, 0.89978, 8.526679], [3.98964, 7.131898, 7.581471], [1.993072, -0.002894, 6.887916], [3.995676, 1.827947, 5.613782], [5.96919, 3.514447, 16.325213], [5.968803, 0.844393, 17.015453], [3.970622, 2.608236, 17.953382], [3.969597, -0.043322, 18.898987], [5.965667, 1.723976, 19.753048], [3.968531, 3.518686, 20.659217], [4.001273, 6.280712, 0.91746], [5.997343, 8.04801, 1.771521], [5.996318, 5.396451, 2.717126], [3.998137, 7.160294, 3.655055], [3.99775, 4.490241, 4.345295], [3.974663, 1.712207, 15.056726], [5.977267, 3.543048, 13.782592], [3.9807, 5.337323, 13.089037], [3.982366, 2.640374, 12.143829], [5.980312, 4.465747, 11.19996], [1.98857, 1.770077, 10.335254], [3.986627, 3.538941, 9.470548], [5.984573, 5.364313, 8.526679], [5.98624, 2.667364, 7.581471], [3.989672, 4.461639, 6.887916], [5.992276, 6.292481, 5.613782], [7.96579, 7.97898, 16.325213], [7.965403, 5.308927, 17.015453], [5.967222, 7.07277, 17.953382], [5.966197, 4.421212, 18.898987], [7.962267, 6.188509, 19.753048], [5.965131, -0.945848, 20.659217], [5.997873, 1.816178, 0.91746], [7.993943, 3.583476, 1.771521], [7.992918, 0.931918, 2.717126], [5.994737, 2.695761, 3.655055], [5.99435, 0.025707, 4.345295], [5.971263, 6.17674, 15.056726], [7.973867, 8.007582, 13.782592], [5.9773, 0.87279, 13.089037], [5.978966, 7.104908, 12.143829], [7.976912, 0.001213, 11.19996], [3.98517, 6.234611, 10.335254], [5.983227, 8.003474, 9.470548], [7.981173, 0.89978, 8.526679], [7.98284, 7.131898, 7.581471], [5.986272, -0.002894, 6.887916], [7.988876, 1.827947, 5.613782], [1.97599, 3.514447, 16.325213], [1.975603, 0.844393, 17.015453], [7.963822, 2.608236, 17.953382], [7.962797, -0.043322, 18.898987], [1.972467, 1.723976, 19.753048], [7.961731, 3.518686, 20.659217], [7.994473, 6.280712, 0.91746], [2.004143, 8.04801, 1.771521], [2.003118, 5.396451, 2.717126], [7.991337, 7.160294, 3.655055], [7.99095, 4.490241, 4.345295], [7.967863, 1.712207, 15.056726], [1.984067, 3.543048, 13.782592], [7.9739, 5.337323, 13.089037], [7.975566, 2.640374, 12.143829], [1.987112, 4.465747, 11.19996], [5.98177, 1.770077, 10.335254], [7.979827, 3.538941, 9.470548], [1.991373, 5.364313, 8.526679], [1.99304, 2.667364, 7.581471], [7.982872, 4.461639, 6.887916], [1.999076, 6.292481, 5.613782]]}}, {"cell": "Σ5(210) tilt boundary with one Hg", "site": "in place of one Al, 0.1 Å from site 2, 12 neighbours at 2.91–3.13 Å and the next at 3.99", "energy_from_the_grain_eV": -0.595, "k_mesh": [6, 6, 3], "energy_eV": -60837.30320479035, "stress_GPa": [[0.7936, -0.0043, -0.0302], [-0.0043, 0.6372, -0.0261], [-0.0302, -0.0261, -0.638]], "total_site_moment_bohr_magnetons": 0.0, "start_made_by": "relaxation in the learned potential PET-OMat", "start_angstrom": {"symbols": ["Al", "Al", "Al", "Al", "Al", "Al", "Al", "Al", "Al", "Al", "Al", "Al", "Al", "Al", "Al", "Al", "Al", "Al", "Al", "Al", "Al", "Al", "Al", "Al", "Al", "Al", "Al", "Al", "Al", "Al", "Al", "Al", "Al", "Al", "Al", "Al", "Al", "Al", "Al", "Al", "Al", "Al", "Al", "Hg", "Al", "Al", "Al", "Al", "Al", "Al", "Al", "Al", "Al", "Al", "Al", "Al", "Al", "Al", "Al", "Al", "Al", "Al", "Al", "Al", "Al", "Al", "Al", "Al", "Al", "Al", "Al", "Al", "Al", "Al", "Al", "Al", "Al", "Al", "Al", "Al", "Al", "Al", "Al", "Al", "Al", "Al", "Al", "Al"], "cell": [[7.9864, 0.0, 0.0], [0.0, 8.929067, 0.0], [1.963323, -0.967316, 20.647925]], "positions": [[3.968603, 7.974885, 16.330103], [3.96997, 5.3038, 17.008789], [1.97105, 7.068812, 17.951066], [1.972255, 4.419803, 18.891441], [3.968125, 6.18827, 19.739169], [9.951229, -0.946711, 20.651578], [2.003825, 1.811444, 0.893797], [3.996591, 3.579586, 1.753394], [3.994936, 0.934663, 2.708145], [2.000924, 2.661885, 3.622936], [1.999953, 0.010141, 4.348179], [1.97567, 6.180632, 15.070375], [3.98836, 8.011695, 13.793373], [1.985717, 0.871948, 13.114168], [1.987857, 7.109558, 12.171656], [3.994248, 0.004867, 11.217031], [7.975914, 6.236757, 10.36892], [1.992639, 8.012693, 9.509634], [3.985959, 0.909274, 8.547029], [3.967915, 7.138891, 7.646483], [1.993481, -0.013727, 6.897634], [3.985906, 1.845678, 5.621178], [5.967351, 3.512433, 16.331478], [5.966205, 0.839782, 17.012204], [3.968609, 2.602559, 17.946509], [3.968817, -0.048073, 18.891022], [5.964764, 1.718901, 19.741624], [3.967705, 3.515339, 20.637403], [4.005415, 6.278332, 0.895557], [5.996563, 8.047299, 1.786877], [5.995265, 5.379857, 2.686549], [3.973987, 7.160904, 3.599219], [3.937108, 4.472434, 4.336597], [3.973446, 1.714472, 15.066738], [5.979228, 3.545364, 13.796515], [3.983476, 5.339884, 13.11334], [3.984707, 2.640274, 12.167696], [5.982761, 4.464253, 11.226798], [1.991254, 1.769757, 10.373987], [3.985218, 3.540994, 9.500511], [5.985469, 5.355408, 8.563875], [5.987572, 2.726045, 7.60371], [3.928686, 4.448096, 6.9103], [5.991247, 6.346805, 5.619865], [7.962229, 7.977515, 16.332802], [7.962554, 5.30683, 17.016037], [5.96551, 7.068638, 17.950367], [5.965419, 4.419648, 18.891086], [7.961504, 6.18769, 19.754613], [5.970599, -0.947108, 20.651438], [5.997117, 1.815829, 0.917129], [7.997197, 3.579858, 1.753247], [7.995005, 0.935019, 2.708753], [5.993494, 2.745526, 3.642222], [5.992113, 0.120201, 4.340668], [5.970542, 6.180509, 15.065944], [7.970186, 8.010931, 13.795515], [5.979406, 0.87555, 13.102866], [5.981443, 7.108446, 12.150261], [7.97162, 0.004316, 11.217689], [3.991776, 6.237159, 10.36887], [5.985545, 8.008027, 9.464355], [7.986837, 0.909927, 8.548547], [8.006228, 7.138872, 7.647473], [5.988802, 0.100222, 6.906129], [7.997628, 1.845538, 5.620485], [1.970337, 3.512125, 16.333447], [1.973042, 0.839651, 17.012529], [7.961296, 2.60209, 17.950011], [7.962257, -0.045962, 18.897886], [1.971993, 1.718914, 19.741605], [7.961171, 3.511059, 20.640655], [7.988853, 6.278733, 0.896293], [2.003081, 8.052668, 1.744892], [2.001908, 5.388193, 2.673394], [8.012788, 7.161784, 3.601287], [8.048375, 4.47164, 4.336457], [7.965762, 1.713422, 15.066463], [1.986073, 3.545315, 13.798994], [7.974992, 5.3396, 13.11337], [7.978184, 2.640228, 12.167318], [1.990055, 4.468676, 11.233181], [5.984256, 1.776469, 10.347677], [7.986181, 3.541272, 9.50112], [1.993105, 5.362527, 8.582199], [1.994332, 2.638284, 7.625934], [8.045366, 4.447911, 6.910373], [1.998362, 6.295582, 5.6214]]}, "relaxed_by_dft_angstrom": {"symbols": ["Al", "Al", "Al", "Al", "Al", "Al", "Al", "Al", "Al", "Al", "Al", "Al", "Al", "Al", "Al", "Al", "Al", "Al", "Al", "Al", "Al", "Al", "Al", "Al", "Al", "Al", "Al", "Al", "Al", "Al", "Al", "Al", "Al", "Al", "Al", "Al", "Al", "Al", "Al", "Al", "Al", "Al", "Al", "Hg", "Al", "Al", "Al", "Al", "Al", "Al", "Al", "Al", "Al", "Al", "Al", "Al", "Al", "Al", "Al", "Al", "Al", "Al", "Al", "Al", "Al", "Al", "Al", "Al", "Al", "Al", "Al", "Al", "Al", "Al", "Al", "Al", "Al", "Al", "Al", "Al", "Al", "Al", "Al", "Al", "Al", "Al", "Al", "Al"], "cell": [[7.9864, 0.0, 0.0], [0.0, 8.929067, 0.0], [1.963323, -0.967316, 20.647925]], "positions": [[3.969512, 7.968217, 16.331765], [3.97105, 5.300912, 17.017806], [1.971173, 7.068818, 17.953885], [1.970184, 4.423584, 18.892155], [3.967608, 6.191011, 19.743359], [9.953392, -0.945318, 20.654577], [2.002777, 1.813458, 0.902967], [3.994086, 3.58051, 1.755603], [3.994116, 0.938598, 2.707622], [2.002333, 2.678648, 3.632441], [2.002919, 0.016838, 4.34748], [1.978795, 6.168019, 15.065018], [3.987886, 8.010986, 13.793221], [1.987122, 0.875685, 13.101474], [1.988559, 7.112868, 12.16918], [3.990529, 0.009828, 11.211981], [7.978912, 6.237368, 10.373849], [1.990377, 8.008291, 9.510086], [3.982226, 0.906324, 8.542025], [3.965032, 7.133631, 7.661767], [1.992384, -0.019858, 6.896436], [3.991672, 1.857287, 5.619283], [5.966543, 3.500127, 16.331657], [5.965665, 0.833601, 17.020266], [3.968467, 2.602796, 17.952961], [3.967676, -0.042749, 18.897389], [5.965293, 1.723433, 19.747908], [3.966463, 3.515544, 20.64192], [3.999308, 6.276894, 0.893708], [5.995983, 8.046375, 1.772082], [5.996068, 5.383148, 2.677417], [3.972987, 7.167055, 3.58811], [3.961131, 4.488484, 4.339454], [3.976792, 1.700331, 15.064777], [5.981285, 3.541129, 13.794766], [3.984595, 5.340377, 13.10548], [3.98642, 2.643872, 12.1623], [5.982274, 4.469133, 11.221804], [1.989393, 1.77263, 10.36396], [3.980899, 3.539609, 9.502174], [5.984216, 5.351432, 8.574302], [5.985906, 2.703787, 7.612976], [3.94631, 4.455872, 6.908319], [5.990995, 6.392306, 5.618435], [7.963404, 7.967291, 16.333114], [7.963159, 5.299998, 17.016193], [5.965819, 7.0684, 17.954934], [5.96563, 4.422166, 18.892962], [7.960291, 6.190814, 19.748954], [5.966441, -0.945766, 20.655394], [5.996114, 1.813204, 0.917197], [7.997302, 3.579726, 1.75452], [7.998731, 0.938704, 2.707947], [5.994524, 2.732279, 3.634933], [5.996147, 0.107506, 4.334489], [5.973762, 6.167226, 15.067849], [7.973797, 8.012852, 13.793861], [5.980492, 0.876403, 13.094464], [5.982448, 7.111552, 12.159884], [7.973826, 0.010888, 11.212543], [3.98697, 6.236975, 10.372941], [5.98343, 8.006291, 9.481021], [7.985766, 0.905737, 8.541499], [8.005653, 7.133367, 7.662056], [5.984572, 0.07724, 6.90682], [7.991356, 1.855502, 5.620658], [1.973775, 3.501366, 16.332764], [1.975308, 0.834874, 17.018508], [7.961944, 2.601917, 17.951189], [7.960831, -0.042511, 18.898977], [1.969223, 1.723703, 19.746084], [7.960225, 3.51482, 20.647604], [7.993251, 6.277229, 0.893265], [2.002887, 8.049483, 1.747501], [2.00341, 5.386026, 2.681773], [8.018105, 7.16723, 3.587624], [8.030541, 4.487521, 4.338082], [7.969581, 1.698768, 15.064016], [1.987422, 3.540955, 13.797064], [7.97601, 5.341571, 13.106601], [7.977288, 2.645293, 12.161322], [1.98893, 4.471118, 11.228885], [5.98298, 1.775047, 10.345462], [7.985841, 3.540239, 9.50125], [1.990731, 5.354901, 8.573022], [1.992043, 2.644424, 7.617134], [8.025042, 4.456025, 6.906905], [1.998185, 6.29604, 5.622021]]}}, {"cell": "Σ5(210) tilt boundary with one Hg", "site": "in place of one Al, 0.1 Å from site 1, with like sites only 2.54 Å apart, 10 neighbours at 2.55–3.14 Å and the next at 3.91", "energy_from_the_grain_eV": -0.553, "k_mesh": [6, 6, 3], "energy_eV": -60837.264948564945, "stress_GPa": [[0.8344, -0.006, -0.0288], [-0.006, 0.6449, 0.0044], [-0.0288, 0.0044, -0.5635]], "total_site_moment_bohr_magnetons": 0.0, "start_made_by": "relaxation in the learned potential PET-OMat", "start_angstrom": {"symbols": ["Al", "Al", "Al", "Al", "Al", "Al", "Al", "Al", "Al", "Al", "Al", "Al", "Hg", "Al", "Al", "Al", "Al", "Al", "Al", "Al", "Al", "Al", "Al", "Al", "Al", "Al", "Al", "Al", "Al", "Al", "Al", "Al", "Al", "Al", "Al", "Al", "Al", "Al", "Al", "Al", "Al", "Al", "Al", "Al", "Al", "Al", "Al", "Al", "Al", "Al", "Al", "Al", "Al", "Al", "Al", "Al", "Al", "Al", "Al", "Al", "Al", "Al", "Al", "Al", "Al", "Al", "Al", "Al", "Al", "Al", "Al", "Al", "Al", "Al", "Al", "Al", "Al", "Al", "Al", "Al", "Al", "Al", "Al", "Al", "Al", "Al", "Al", "Al"], "cell": [[7.9864, 0.0, 0.0], [0.0, 8.929067, 0.0], [1.963323, -0.967316, 20.647925]], "positions": [[3.969425, 7.980647, 16.402], [3.970605, 5.302421, 16.988648], [1.96918, 7.064438, 17.968583], [1.98561, 4.418905, 18.921301], [3.968308, 6.190998, 19.760684], [9.957403, -0.947164, 20.673009], [2.004546, 1.818169, 0.939341], [4.002348, 3.582908, 1.783997], [3.998379, 0.931631, 2.724849], [2.000933, 2.696208, 3.666567], [1.999403, 0.024154, 4.344901], [1.877516, 6.095739, 15.109523], [3.984447, 8.094114, 13.862543], [1.92645, 0.913676, 13.048166], [1.959408, 7.09939, 12.110504], [3.98548, 0.016138, 11.160861], [7.981008, 6.235925, 10.29721], [1.995842, 8.013177, 9.453874], [3.989596, 0.918305, 8.497785], [3.991, 7.142371, 7.579069], [1.992051, 0.004336, 6.880844], [3.994766, 1.830054, 5.612875], [5.996781, 3.49899, 16.350932], [5.970136, 0.840675, 17.039904], [3.968827, 2.619652, 17.973544], [3.968617, -0.030362, 18.93434], [5.963903, 1.721931, 19.771079], [3.968001, 3.518545, 20.680834], [4.000542, 6.280529, 0.93206], [5.996969, 8.047493, 1.784581], [5.994311, 5.39596, 2.728319], [3.99683, 7.159851, 3.662032], [3.995502, 4.490612, 4.353827], [3.969813, 1.880124, 15.120205], [5.98419, 3.539007, 13.793672], [3.983515, 5.3265, 13.110773], [3.984139, 2.632914, 12.150552], [5.968089, 4.470684, 11.197966], [1.992027, 1.780626, 10.315474], [3.98866, 3.546215, 9.467013], [5.981999, 5.373574, 8.523084], [5.991691, 2.678462, 7.567181], [3.990467, 4.470003, 6.89221], [5.98928, 6.293161, 5.613914], [7.962237, 7.959614, 16.330846], [7.963439, 5.287547, 17.09774], [5.967602, 7.064159, 17.968714], [5.952623, 4.419072, 18.921256], [7.961802, 6.185655, 19.783423], [5.964381, -0.947259, 20.672643], [5.997307, 1.813533, 0.926039], [7.991646, 3.581983, 1.781795], [7.991394, 0.931861, 2.725661], [5.992385, 2.695693, 3.661992], [5.992144, 0.025865, 4.345751], [6.069435, 6.092355, 15.104627], [7.975588, 7.998607, 13.778849], [6.039929, 0.910656, 13.045521], [6.01003, 7.099326, 12.108467], [7.980354, 0.007354, 11.177132], [3.987121, 6.244975, 10.340846], [5.982433, 8.012738, 9.454368], [7.98284, 0.907853, 8.516636], [7.983812, 7.140968, 7.561114], [5.989012, 0.004095, 6.880948], [7.987415, 1.830872, 5.61221], [1.943277, 3.498266, 16.350858], [1.969233, 0.839718, 17.038017], [7.96259, 2.58935, 17.994176], [7.962019, -0.059201, 18.909479], [1.972847, 1.721742, 19.770337], [7.961373, 3.518196, 20.674726], [7.99413, 6.280198, 0.932721], [2.003242, 8.045933, 1.778321], [2.002729, 5.396044, 2.72783], [7.990193, 7.159812, 3.663799], [7.9888, 4.48915, 4.347208], [7.96606, 1.678412, 15.062076], [1.979431, 3.544105, 13.794169], [7.974579, 5.337184, 13.058217], [7.978188, 2.685418, 12.103666], [2.004196, 4.471471, 11.198517], [5.982121, 1.780304, 10.315376], [7.982282, 3.551156, 9.452516], [1.997283, 5.373913, 8.522958], [1.990335, 2.678248, 7.567075], [7.98369, 4.473626, 6.883765], [1.998989, 6.293035, 5.614409]]}, "relaxed_by_dft_angstrom": {"symbols": ["Al", "Al", "Al", "Al", "Al", "Al", "Al", "Al", "Al", "Al", "Al", "Al", "Hg", "Al", "Al", "Al", "Al", "Al", "Al", "Al", "Al", "Al", "Al", "Al", "Al", "Al", "Al", "Al", "Al", "Al", "Al", "Al", "Al", "Al", "Al", "Al", "Al", "Al", "Al", "Al", "Al", "Al", "Al", "Al", "Al", "Al", "Al", "Al", "Al", "Al", "Al", "Al", "Al", "Al", "Al", "Al", "Al", "Al", "Al", "Al", "Al", "Al", "Al", "Al", "Al", "Al", "Al", "Al", "Al", "Al", "Al", "Al", "Al", "Al", "Al", "Al", "Al", "Al", "Al", "Al", "Al", "Al", "Al", "Al", "Al", "Al", "Al", "Al"], "cell": [[7.9864, 0.0, 0.0], [0.0, 8.929067, 0.0], [1.963323, -0.967316, 20.647925]], "positions": [[3.96823, 7.980209, 16.378138], [3.970396, 5.3012, 17.025334], [1.969893, 7.068428, 17.971266], [1.976728, 4.421982, 18.919664], [3.968285, 6.191476, 19.761213], [9.956415, -0.948087, 20.67197], [2.002847, 1.813994, 0.937525], [4.000951, 3.579398, 1.781108], [4.000476, 0.933827, 2.723428], [2.002168, 2.703226, 3.661283], [2.002884, 0.032616, 4.342642], [1.899029, 6.092294, 15.108087], [3.987085, 8.056861, 13.833204], [1.945324, 0.91136, 13.046577], [1.958545, 7.108396, 12.111414], [3.986199, 0.026427, 11.161177], [7.979842, 6.235478, 10.307393], [1.993817, 8.009055, 9.463], [3.98658, 0.90858, 8.502583], [3.989165, 7.136653, 7.583828], [1.98769, 0.001972, 6.882057], [3.994623, 1.840498, 5.609399], [5.98152, 3.49413, 16.348583], [5.973577, 0.839515, 17.050983], [3.968769, 2.612445, 17.981342], [3.968859, -0.035275, 18.929898], [5.964139, 1.724062, 19.770591], [3.966657, 3.517322, 20.676607], [3.998024, 6.276712, 0.928633], [5.994904, 8.043229, 1.782793], [5.995488, 5.396445, 2.722268], [3.999276, 7.164639, 3.656784], [3.999206, 4.499301, 4.347511], [3.973987, 1.809091, 15.109707], [5.979032, 3.541231, 13.79562], [3.983897, 5.327668, 13.083357], [3.985421, 2.65424, 12.137571], [5.977805, 4.477083, 11.196135], [1.992556, 1.779937, 10.320285], [3.986955, 3.54458, 9.471325], [5.980904, 5.366315, 8.521428], [5.990626, 2.67316, 7.577704], [3.988385, 4.464159, 6.887921], [5.992935, 6.306795, 5.615668], [7.963334, 7.959249, 16.332293], [7.96357, 5.285461, 17.080517], [5.966941, 7.069471, 17.969209], [5.959294, 4.422296, 18.919426], [7.960008, 6.188003, 19.776821], [5.963825, -0.947612, 20.672099], [5.995766, 1.809425, 0.92505], [7.990516, 3.579724, 1.782587], [7.991831, 0.933457, 2.72376], [5.994781, 2.700652, 3.65749], [5.99472, 0.034039, 4.347678], [6.052015, 6.093474, 15.105706], [7.978891, 8.012361, 13.780209], [6.024333, 0.910695, 13.046302], [6.013821, 7.108544, 12.111044], [7.979172, 0.015091, 11.181981], [3.986473, 6.243345, 10.327179], [5.980238, 8.008702, 9.463811], [7.981767, 0.901982, 8.523951], [7.982138, 7.13777, 7.58572], [5.989621, 0.00417, 6.885542], [7.987964, 1.846121, 5.611438], [1.958367, 3.493353, 16.348347], [1.966707, 0.839554, 17.052795], [7.961527, 2.598757, 17.984318], [7.96058, -0.050612, 18.912764], [1.970937, 1.723265, 19.771139], [7.959822, 3.51486, 20.673351], [7.993957, 6.276542, 0.928863], [2.003299, 8.043709, 1.775853], [2.0034, 5.396844, 2.723162], [7.990687, 7.164575, 3.653894], [7.991911, 4.500355, 4.346202], [7.970269, 1.683586, 15.062211], [1.987762, 3.543743, 13.795091], [7.976219, 5.349467, 13.074596], [7.978417, 2.681211, 12.121769], [1.993316, 4.476993, 11.195775], [5.98076, 1.779875, 10.3205], [7.980371, 3.541682, 9.462481], [1.99436, 5.366444, 8.521007], [1.987483, 2.671566, 7.576901], [7.982423, 4.475903, 6.88571], [1.99682, 6.304562, 5.615875]]}}, {"cell": "Σ5(210) tilt boundary with one Hg", "site": "in place of one Al, 0.2 Å from site 3, 11 neighbours at 2.78–3.08 Å and the next at 3.80", "energy_from_the_grain_eV": -0.432, "k_mesh": [6, 6, 3], "energy_eV": -60837.14287331358, "stress_GPa": [[0.8104, -0.0067, -0.0302], [-0.0067, 0.661, 0.034], [-0.0302, 0.034, -0.5846]], "total_site_moment_bohr_magnetons": 0.0, "start_made_by": "relaxation in the learned potential PET-OMat", "start_angstrom": {"symbols": ["Al", "Al", "Al", "Al", "Al", "Al", "Al", "Al", "Al", "Al", "Al", "Al", "Al", "Al", "Al", "Al", "Al", "Al", "Al", "Al", "Al", "Al", "Al", "Hg", "Al", "Al", "Al", "Al", "Al", "Al", "Al", "Al", "Al", "Al", "Al", "Al", "Al", "Al", "Al", "Al", "Al", "Al", "Al", "Al", "Al", "Al", "Al", "Al", "Al", "Al", "Al", "Al", "Al", "Al", "Al", "Al", "Al", "Al", "Al", "Al", "Al", "Al", "Al", "Al", "Al", "Al", "Al", "Al", "Al", "Al", "Al", "Al", "Al", "Al", "Al", "Al", "Al", "Al", "Al", "Al", "Al", "Al", "Al", "Al", "Al", "Al", "Al", "Al"], "cell": [[7.9864, 0.0, 0.0], [0.0, 8.929067, 0.0], [1.963323, -0.967316, 20.647925]], "positions": [[3.886979, 7.90582, 16.327099], [3.94233, 5.287741, 17.051554], [1.975372, 7.043071, 18.036917], [1.974597, 4.395111, 18.931776], [3.98254, 6.168917, 19.784019], [9.959731, -0.955045, 20.701266], [2.002119, 1.807734, 0.947802], [4.00199, 3.576575, 1.799767], [3.999509, 0.923492, 2.727387], [2.002483, 2.68947, 3.678957], [2.00564, 0.018855, 4.360534], [1.976737, 6.134944, 15.04611], [3.971205, 8.031484, 13.784525], [1.982607, 0.883818, 13.021518], [1.985451, 7.117831, 12.138757], [3.989274, 0.017498, 11.188453], [7.9761, 6.254048, 10.329941], [1.990069, 8.019742, 9.470634], [3.987995, 0.917272, 8.525677], [3.989471, 7.147472, 7.580671], [1.992279, 0.010194, 6.897216], [3.993953, 1.828297, 5.626345], [5.96805, 3.617454, 16.335879], [5.970525, 0.825194, 16.704644], [3.965466, 2.604827, 17.989889], [3.95866, -0.060633, 18.921574], [5.966976, 1.712797, 19.797564], [3.967347, 3.510204, 20.69779], [4.002787, 6.27487, 0.94235], [5.993081, 8.042854, 1.790578], [5.996277, 5.391882, 2.742853], [3.997824, 7.153885, 3.67305], [3.996609, 4.484816, 4.364543], [3.867121, 1.751654, 14.967557], [5.976574, 3.558181, 13.790235], [3.98611, 5.361479, 13.077911], [3.985522, 2.6689, 12.1296], [5.979721, 4.489345, 11.203337], [1.98864, 1.791965, 10.317461], [3.989309, 3.557429, 9.467338], [5.984046, 5.380752, 8.530741], [5.98616, 2.682176, 7.581041], [3.989082, 4.475765, 6.899706], [5.989407, 6.293913, 5.629159], [8.054677, 7.905068, 16.327111], [7.995136, 5.286665, 17.052207], [5.968327, 7.034174, 17.945864], [5.967547, 4.39211, 18.93109], [7.952523, 6.168302, 19.784127], [5.966593, -0.951186, 20.655482], [6.003135, 1.807479, 0.948299], [7.99551, 3.575877, 1.806128], [7.992396, 0.923841, 2.748622], [5.992392, 2.689216, 3.679374], [5.987338, 0.017987, 4.361061], [5.971215, 6.217071, 15.059212], [7.980484, 8.030933, 13.78409], [5.975756, 0.890863, 13.083543], [5.977485, 7.1331, 12.147157], [7.970422, 0.01709, 11.188009], [3.986469, 6.25416, 10.330922], [5.983095, 8.01714, 9.467371], [7.98037, 0.917235, 8.526028], [7.982012, 7.146854, 7.578707], [5.985161, 0.010482, 6.897469], [7.987803, 1.828286, 5.629271], [1.976157, 3.479092, 16.325856], [1.976208, 0.836889, 17.059874], [7.970608, 2.604469, 17.990364], [7.977078, -0.060938, 18.92202], [1.974117, 1.715916, 19.796063], [7.965931, 3.509413, 20.697955], [7.995626, 6.275353, 0.946656], [2.01038, 8.043174, 1.790057], [2.003684, 5.392046, 2.742885], [7.990913, 7.157009, 3.678738], [7.989586, 4.485534, 4.362845], [8.073712, 1.751033, 14.96507], [1.9815, 3.578699, 13.76428], [7.966261, 5.362582, 13.074785], [7.970887, 2.668446, 12.127348], [1.987173, 4.484135, 11.188979], [5.980751, 1.789697, 10.332111], [7.977002, 3.557356, 9.466976], [1.990803, 5.384266, 8.527625], [1.993025, 2.683828, 7.5778], [7.981476, 4.475736, 6.89812], [1.998059, 6.294754, 5.628166]]}, "relaxed_by_dft_angstrom": {"symbols": ["Al", "Al", "Al", "Al", "Al", "Al", "Al", "Al", "Al", "Al", "Al", "Al", "Al", "Al", "Al", "Al", "Al", "Al", "Al", "Al", "Al", "Al", "Al", "Hg", "Al", "Al", "Al", "Al", "Al", "Al", "Al", "Al", "Al", "Al", "Al", "Al", "Al", "Al", "Al", "Al", "Al", "Al", "Al", "Al", "Al", "Al", "Al", "Al", "Al", "Al", "Al", "Al", "Al", "Al", "Al", "Al", "Al", "Al", "Al", "Al", "Al", "Al", "Al", "Al", "Al", "Al", "Al", "Al", "Al", "Al", "Al", "Al", "Al", "Al", "Al", "Al", "Al", "Al", "Al", "Al", "Al", "Al", "Al", "Al", "Al", "Al", "Al", "Al"], "cell": [[7.9864, 0.0, 0.0], [0.0, 8.929067, 0.0], [1.963323, -0.967316, 20.647925]], "positions": [[3.925154, 7.921792, 16.325844], [3.957936, 5.288865, 17.042345], [1.974238, 7.053607, 17.997169], [1.973419, 4.413212, 18.926561], [3.971944, 6.169783, 19.776425], [9.95896, -0.959929, 20.691845], [2.001153, 1.803227, 0.946849], [4.001023, 3.570253, 1.796749], [4.000536, 0.923532, 2.727366], [2.00409, 2.693842, 3.676245], [2.006956, 0.024593, 4.359363], [1.979235, 6.137936, 15.06045], [3.982557, 8.035245, 13.782205], [1.98451, 0.891101, 13.032738], [1.98652, 7.123859, 12.150824], [3.985716, 0.019158, 11.18839], [7.975915, 6.251938, 10.332333], [1.988905, 8.014252, 9.47573], [3.987459, 0.91337, 8.525222], [3.988219, 7.145723, 7.586159], [1.990144, 0.009619, 6.899217], [3.995015, 1.838141, 5.624575], [5.967185, 3.572813, 16.32568], [5.970335, 0.840477, 16.853863], [3.952002, 2.616294, 17.997316], [3.947372, -0.062365, 18.929088], [5.965831, 1.717334, 19.805184], [3.966091, 3.507272, 20.691861], [4.001414, 6.264994, 0.933828], [5.993864, 8.035755, 1.785845], [5.99734, 5.39052, 2.736407], [3.999148, 7.159286, 3.667124], [3.999815, 4.4939, 4.36004], [3.904941, 1.742441, 14.982196], [5.978522, 3.555382, 13.781674], [3.985005, 5.360967, 13.077088], [3.981309, 2.668274, 12.127568], [5.979956, 4.484932, 11.198651], [1.987719, 1.789852, 10.319036], [3.987854, 3.554006, 9.469293], [5.982058, 5.379956, 8.526129], [5.983464, 2.681902, 7.585233], [3.986494, 4.478031, 6.896902], [5.990964, 6.306916, 5.625716], [8.013768, 7.921014, 16.325578], [7.978778, 5.288117, 17.041314], [5.967367, 7.024125, 17.966141], [5.966413, 4.399506, 18.923555], [7.960602, 6.169771, 19.775305], [5.965443, -0.957323, 20.663764], [6.001765, 1.803097, 0.945861], [7.994183, 3.57192, 1.798528], [7.994507, 0.924067, 2.739996], [5.994472, 2.694162, 3.673698], [5.992119, 0.024794, 4.356219], [5.972143, 6.184054, 15.049321], [7.974113, 8.034442, 13.78175], [5.978494, 0.89482, 13.058044], [5.97945, 7.127046, 12.139834], [7.974431, 0.018135, 11.187749], [3.985881, 6.251863, 10.332485], [5.981529, 8.015805, 9.468346], [7.977127, 0.913577, 8.525313], [7.980186, 7.145437, 7.586662], [5.983961, 0.01287, 6.894638], [7.986853, 1.840143, 5.626546], [1.975881, 3.485397, 16.330028], [1.975929, 0.830767, 17.034685], [7.982332, 2.616988, 17.995887], [7.986128, -0.062288, 18.928224], [1.972676, 1.712855, 19.784911], [7.964166, 3.506884, 20.690616], [7.99468, 6.26782, 0.939861], [2.008178, 8.035729, 1.787685], [2.004374, 5.390336, 2.737118], [7.992404, 7.160259, 3.670723], [7.992754, 4.49264, 4.361962], [8.043025, 1.741859, 14.98155], [1.984989, 3.569478, 13.770744], [7.9714, 5.361002, 13.075999], [7.977427, 2.668222, 12.127462], [1.987036, 4.489119, 11.190785], [5.980417, 1.78579, 10.33087], [7.975094, 3.553671, 9.469921], [1.989555, 5.379398, 8.528362], [1.991537, 2.681499, 7.583165], [7.980961, 4.47791, 6.898303], [1.997691, 6.306451, 5.627604]]}}, {"cell": "Σ5(210) tilt boundary with one Hg", "site": "interstitial, 9 neighbours at 2.58–2.95 Å and the next at 3.37", "energy_from_the_grain_eV": -0.115, "k_mesh": [6, 6, 3], "energy_eV": -61377.121606827175, "stress_GPa": [[0.0531, -0.0016, -0.0022], [-0.0016, -0.1846, -0.0429], [-0.0022, -0.0429, -1.7992]], "total_site_moment_bohr_magnetons": 0.0, "start_made_by": "relaxation in the learned potential PET-OMat", "start_angstrom": {"symbols": ["Al", "Al", "Al", "Al", "Al", "Al", "Al", "Al", "Al", "Al", "Al", "Al", "Al", "Al", "Al", "Al", "Al", "Al", "Al", "Al", "Al", "Al", "Al", "Al", "Al", "Al", "Al", "Al", "Al", "Al", "Al", "Al", "Al", "Al", "Al", "Al", "Al", "Al", "Al", "Al", "Al", "Al", "Al", "Al", "Al", "Al", "Al", "Al", "Al", "Al", "Al", "Al", "Al", "Al", "Al", "Al", "Al", "Al", "Al", "Al", "Al", "Al", "Al", "Al", "Al", "Al", "Al", "Al", "Al", "Al", "Al", "Al", "Al", "Al", "Al", "Al", "Al", "Al", "Al", "Al", "Al", "Al", "Al", "Al", "Al", "Al", "Al", "Al", "Hg"], "cell": [[7.9864, 0.0, 0.0], [0.0, 8.929067, 0.0], [1.963323, -0.967316, 20.647925]], "positions": [[3.967082, 7.991463, 16.329192], [3.969404, 5.314181, 16.982754], [1.971253, 7.075706, 17.923191], [1.969505, 4.430953, 18.865442], [3.967279, 6.193806, 19.698508], [9.964578, -0.940364, 20.602031], [2.002289, 1.83301, 0.877291], [3.98139, 3.600195, 1.71648], [3.982189, 0.905951, 2.659971], [1.999227, 2.615734, 3.610758], [1.996919, -0.068207, 4.320442], [1.975749, 6.191753, 15.069027], [3.977489, 8.025443, 13.807039], [1.987813, 0.891487, 13.117765], [1.991665, 7.113592, 12.193285], [3.975075, 0.013564, 11.253198], [7.959482, 6.262217, 10.41054], [1.994694, 8.038005, 9.539565], [3.976921, 0.881213, 8.58714], [4.03268, 7.14638, 7.629237], [1.998109, -0.08373, 6.913735], [3.859221, 1.67989, 5.618178], [5.968182, 3.527654, 16.320803], [5.969575, 0.850363, 16.974354], [3.969991, 2.60698, 17.909371], [3.969265, -0.030283, 18.871732], [5.958348, 1.732353, 19.701579], [3.96674, 3.521005, 20.569255], [4.024577, 6.302407, 0.845964], [5.995151, 8.064173, 1.729538], [5.992412, 5.3917, 2.685803], [4.031461, 7.1647, 3.602332], [3.759744, 4.543761, 4.287099], [3.962971, 1.737129, 15.066004], [5.981549, 3.565825, 13.796995], [3.983784, 5.350404, 13.138504], [3.978878, 2.657157, 12.18834], [5.98447, 4.480534, 11.239942], [1.992919, 1.798639, 10.373687], [3.970033, 3.567994, 9.52185], [5.989633, 5.367774, 8.553776], [5.98715, 2.609098, 7.939675], [3.742451, 4.52711, 6.937655], [5.992623, 6.551073, 5.608326], [7.962867, 7.977567, 16.310046], [7.961617, 5.314157, 16.988608], [5.963711, 7.078048, 17.920437], [5.96585, 4.431059, 18.861856], [7.959451, 6.204383, 19.70114], [5.954651, -0.941141, 20.602374], [5.995875, 1.788516, 0.759286], [8.008509, 3.601184, 1.717605], [8.004094, 0.90607, 2.660345], [5.992334, 2.633239, 3.309983], [5.990313, 0.105228, 4.329119], [5.970104, 6.199226, 15.065278], [7.983642, 8.026855, 13.794306], [5.978119, 0.879069, 13.181902], [5.981109, 7.125765, 12.192324], [7.994052, 0.014747, 11.246865], [4.013739, 6.261979, 10.411338], [5.988043, 8.026397, 9.51278], [7.999879, 0.883812, 8.582435], [7.948561, 7.1485, 7.629258], [5.989442, 0.08644, 6.906511], [8.124345, 1.677837, 5.615398], [1.96783, 3.524631, 16.332153], [1.968948, 0.848815, 16.990139], [7.957659, 2.614004, 17.929286], [7.959466, -0.043013, 18.829123], [1.975704, 1.733032, 19.704594], [7.959224, 3.526684, 20.613415], [7.966606, 6.30369, 0.847306], [2.002287, 8.072388, 1.698944], [1.999042, 5.466869, 2.5122], [7.952415, 7.165139, 3.603155], [8.218655, 4.544727, 4.28793], [7.976534, 1.733406, 15.067672], [1.98629, 3.5555, 13.813357], [7.976766, 5.350946, 13.135072], [7.986267, 2.656075, 12.187684], [1.991268, 4.480618, 11.285743], [5.985148, 1.745344, 10.511126], [8.003767, 3.568368, 9.520609], [1.996529, 5.456591, 8.730936], [1.996955, 2.595609, 7.625627], [8.240386, 4.531053, 6.938213], [2.001813, 6.324651, 5.608608], [5.991859, 3.748199, 5.633725]]}, "relaxed_by_dft_angstrom": {"symbols": ["Al", "Al", "Al", "Al", "Al", "Al", "Al", "Al", "Al", "Al", "Al", "Al", "Al", "Al", "Al", "Al", "Al", "Al", "Al", "Al", "Al", "Al", "Al", "Al", "Al", "Al", "Al", "Al", "Al", "Al", "Al", "Al", "Al", "Al", "Al", "Al", "Al", "Al", "Al", "Al", "Al", "Al", "Al", "Al", "Al", "Al", "Al", "Al", "Al", "Al", "Al", "Al", "Al", "Al", "Al", "Al", "Al", "Al", "Al", "Al", "Al", "Al", "Al", "Al", "Al", "Al", "Al", "Al", "Al", "Al", "Al", "Al", "Al", "Al", "Al", "Al", "Al", "Al", "Al", "Al", "Al", "Al", "Al", "Al", "Al", "Al", "Al", "Al", "Hg"], "cell": [[7.9864, 0.0, 0.0], [0.0, 8.929067, 0.0], [1.963323, -0.967316, 20.647925]], "positions": [[3.968189, 7.982381, 16.330027], [3.969385, 5.307745, 16.988363], [1.96913, 7.076701, 17.924346], [1.967493, 4.439799, 18.865056], [3.966325, 6.199861, 19.698681], [9.959522, -0.93911, 20.605494], [2.002515, 1.824786, 0.876994], [3.98057, 3.598994, 1.70399], [3.981503, 0.912744, 2.662318], [2.001851, 2.644005, 3.598082], [2.002513, -0.055515, 4.320581], [1.978526, 6.178996, 15.062455], [3.980006, 8.022263, 13.807475], [1.989392, 0.889046, 13.115029], [1.991731, 7.118294, 12.196624], [3.979378, 0.016399, 11.24958], [7.965968, 6.262356, 10.408292], [1.99251, 8.020273, 9.53675], [3.972181, 0.882682, 8.578995], [4.023739, 7.140393, 7.643126], [1.993104, -0.083169, 6.910286], [3.861712, 1.700975, 5.622921], [5.968347, 3.518012, 16.318539], [5.968644, 0.845823, 16.980358], [3.969358, 2.609646, 17.916446], [3.966696, -0.029022, 18.872839], [5.953122, 1.73741, 19.697984], [3.966509, 3.526969, 20.589573], [4.013623, 6.298252, 0.847393], [5.994657, 8.062649, 1.728707], [5.995715, 5.397791, 2.655346], [4.031032, 7.168731, 3.592952], [3.807763, 4.548309, 4.281548], [3.971966, 1.72847, 15.063453], [5.984475, 3.560173, 13.792965], [3.986668, 5.353508, 13.127789], [3.976328, 2.657365, 12.19706], [5.982742, 4.493994, 11.243749], [1.992327, 1.789859, 10.376385], [3.972009, 3.564011, 9.539846], [5.984848, 5.370803, 8.575841], [5.98317, 2.612511, 7.947127], [3.779846, 4.517482, 6.948032], [5.99218, 6.560984, 5.603473], [7.963619, 7.970997, 16.311392], [7.96394, 5.311517, 16.987795], [5.965976, 7.077451, 17.921213], [5.966407, 4.439788, 18.861328], [7.959181, 6.209132, 19.701981], [5.9577, -0.939176, 20.603398], [5.99402, 1.793471, 0.767427], [8.008968, 3.598501, 1.704952], [8.009017, 0.911913, 2.662619], [5.995499, 2.641028, 3.297559], [5.994517, 0.108376, 4.325614], [5.974668, 6.189222, 15.062062], [7.984548, 8.022616, 13.795942], [5.980906, 0.881458, 13.163544], [5.982042, 7.130899, 12.195457], [7.988052, 0.019233, 11.245847], [4.003479, 6.261835, 10.406927], [5.983938, 8.027214, 9.516896], [7.99824, 0.88469, 8.577254], [7.94924, 7.139935, 7.64735], [5.987663, 0.083872, 6.9098], [8.121639, 1.700246, 5.616312], [1.969898, 3.512408, 16.330326], [1.971109, 0.843535, 16.987915], [7.959292, 2.615147, 17.928898], [7.96039, -0.035155, 18.836248], [1.978665, 1.738419, 19.701732], [7.957843, 3.528507, 20.605785], [7.976344, 6.298166, 0.84908], [2.001917, 8.057362, 1.706724], [2.001677, 5.450624, 2.551406], [7.95807, 7.16866, 3.593889], [8.182145, 4.546748, 4.283249], [7.97399, 1.719615, 15.066128], [1.98772, 3.556121, 13.8102], [7.977354, 5.353909, 13.125199], [7.990437, 2.658317, 12.194864], [1.990746, 4.486263, 11.268932], [5.981987, 1.75828, 10.496214], [7.997403, 3.563998, 9.538529], [1.993082, 5.424084, 8.69519], [1.993336, 2.611347, 7.650106], [8.197166, 4.520301, 6.947092], [1.998847, 6.311923, 5.612049], [5.991706, 3.744625, 5.627873]]}}, {"cell": "clean Σ9(221) tilt boundary", "dft_version": "0.2.0", "k_mesh": [6, 6, 2], "energy_eV": -51873.95274300951, "stress_GPa": [[0.6653, -0.0, -0.0], [-0.0, 0.4298, -0.0756], [-0.0, -0.0756, -0.1205]], "total_site_moment_bohr_magnetons": 0.0, "start_made_by": "relaxation in the learned potential PET-OMat", "start_angstrom": {"symbols": ["Al", "Al", "Al", "Al", "Al", "Al", "Al", "Al", "Al", "Al", "Al", "Al", "Al", "Al", "Al", "Al", "Al", "Al", "Al", "Al", "Al", "Al", "Al", "Al", "Al", "Al", "Al", "Al", "Al", "Al", "Al", "Al", "Al", "Al", "Al", "Al", "Al", "Al", "Al", "Al", "Al", "Al", "Al", "Al", "Al", "Al", "Al", "Al", "Al", "Al", "Al", "Al", "Al", "Al", "Al", "Al", "Al", "Al", "Al", "Al", "Al", "Al", "Al", "Al", "Al", "Al", "Al", "Al", "Al", "Al", "Al", "Al", "Al", "Al", "Al", "Al", "Al", "Al", "Al", "Al", "Al", "Al", "Al", "Al", "Al", "Al", "Al", "Al", "Al", "Al", "Al", "Al", "Al", "Al", "Al", "Al"], "cell": [[8.470856, 0.0, 0.0], [0.0, 8.470856, 0.0], [-0.0, -1.976533, 22.169873]], "positions": [[0.696981, 6.234235, 17.330133], [2.10879, 0.186205, 16.924385], [0.696981, 1.96728, 18.621892], [2.10879, 4.391044, 18.980704], [0.696981, -1.683618, 19.920353], [2.10879, 0.587889, 20.543976], [0.696981, 2.988031, 21.191383], [2.10879, 5.304702, 21.759375], [0.696981, 1.185464, 0.437215], [2.10879, 3.502134, 1.005208], [0.696981, 5.902277, 1.652615], [2.10879, 8.173784, 2.276238], [0.696981, 2.099122, 3.215887], [2.10879, 4.522885, 3.574698], [0.696981, 6.30396, 5.272205], [2.10879, 0.255931, 4.866457], [0.696981, 2.575184, 16.034259], [2.10879, 4.859469, 15.412936], [0.696981, -1.197228, 14.764753], [2.10879, 1.113983, 14.130154], [0.696981, 3.473735, 13.374828], [2.10879, 5.840253, 12.779496], [0.696981, -0.286709, 12.099228], [2.10879, 2.048191, 11.437266], [0.696981, 4.441974, 10.759324], [2.10879, 6.776875, 10.097363], [0.696981, 0.649913, 9.417095], [2.10879, 3.016431, 8.821762], [0.696981, 5.376183, 8.066436], [2.10879, 7.687393, 7.431838], [0.696981, 1.630697, 6.783655], [2.10879, 3.914982, 6.162332], [3.5206, 6.234235, 17.330133], [4.932409, 0.186205, 16.924385], [3.5206, 1.96728, 18.621892], [4.932409, 4.391044, 18.980704], [3.5206, -1.683618, 19.920353], [4.932409, 0.587889, 20.543976], [3.5206, 2.988031, 21.191383], [4.932409, 5.304702, 21.759375], [3.5206, 1.185464, 0.437215], [4.932409, 3.502134, 1.005208], [3.5206, 5.902277, 1.652615], [4.932409, 8.173784, 2.276238], [3.5206, 2.099122, 3.215887], [4.932409, 4.522885, 3.574698], [3.5206, 6.30396, 5.272205], [4.932409, 0.255931, 4.866457], [3.5206, 2.575184, 16.034259], [4.932409, 4.859469, 15.412936], [3.5206, -1.197228, 14.764753], [4.932409, 1.113983, 14.130154], [3.5206, 3.473735, 13.374828], [4.932409, 5.840253, 12.779496], [3.5206, -0.286709, 12.099228], [4.932409, 2.048191, 11.437266], [3.5206, 4.441974, 10.759324], [4.932409, 6.776875, 10.097363], [3.5206, 0.649913, 9.417095], [4.932409, 3.016431, 8.821762], [3.5206, 5.376183, 8.066436], [4.932409, 7.687393, 7.431838], [3.5206, 1.630697, 6.783655], [4.932409, 3.914982, 6.162332], [6.344218, 6.234235, 17.330133], [7.756028, 0.186205, 16.924385], [6.344218, 1.96728, 18.621892], [7.756028, 4.391044, 18.980704], [6.344218, -1.683618, 19.920353], [7.756028, 0.587889, 20.543976], [6.344218, 2.988031, 21.191383], [7.756028, 5.304702, 21.759375], [6.344218, 1.185464, 0.437215], [7.756028, 3.502134, 1.005208], [6.344218, 5.902277, 1.652615], [7.756028, 8.173784, 2.276238], [6.344218, 2.099122, 3.215887], [7.756028, 4.522885, 3.574698], [6.344218, 6.30396, 5.272205], [7.756028, 0.255931, 4.866457], [6.344218, 2.575184, 16.034259], [7.756028, 4.859469, 15.412936], [6.344218, -1.197228, 14.764753], [7.756028, 1.113983, 14.130154], [6.344218, 3.473735, 13.374828], [7.756028, 5.840253, 12.779496], [6.344218, -0.286709, 12.099228], [7.756028, 2.048191, 11.437266], [6.344218, 4.441974, 10.759324], [7.756028, 6.776875, 10.097363], [6.344218, 0.649913, 9.417095], [7.756028, 3.016431, 8.821762], [6.344218, 5.376183, 8.066436], [7.756028, 7.687393, 7.431838], [6.344218, 1.630697, 6.783655], [7.756028, 3.914982, 6.162332]]}, "relaxed_by_dft_angstrom": {"symbols": ["Al", "Al", "Al", "Al", "Al", "Al", "Al", "Al", "Al", "Al", "Al", "Al", "Al", "Al", "Al", "Al", "Al", "Al", "Al", "Al", "Al", "Al", "Al", "Al", "Al", "Al", "Al", "Al", "Al", "Al", "Al", "Al", "Al", "Al", "Al", "Al", "Al", "Al", "Al", "Al", "Al", "Al", "Al", "Al", "Al", "Al", "Al", "Al", "Al", "Al", "Al", "Al", "Al", "Al", "Al", "Al", "Al", "Al", "Al", "Al", "Al", "Al", "Al", "Al", "Al", "Al", "Al", "Al", "Al", "Al", "Al", "Al", "Al", "Al", "Al", "Al", "Al", "Al", "Al", "Al", "Al", "Al", "Al", "Al", "Al", "Al", "Al", "Al", "Al", "Al", "Al", "Al", "Al", "Al", "Al", "Al"], "cell": [[8.470856, 0.0, 0.0], [0.0, 8.470856, 0.0], [0.0, -1.976533, 22.169873]], "positions": [[0.696981, 6.229001, 17.336479], [2.10879, 0.177222, 16.872557], [0.696981, 1.940327, 18.605692], [2.10879, 4.371226, 19.00581], [0.696981, -1.684727, 19.921226], [2.10879, 0.599334, 20.554629], [0.696981, 2.985345, 21.175423], [2.10879, 5.308832, 21.767718], [0.696981, 1.181334, 0.428872], [2.10879, 3.50482, 1.021167], [0.696981, 5.890831, 1.641961], [2.10879, 8.174893, 2.275364], [0.696981, 2.118939, 3.190781], [2.10879, 4.549839, 3.590899], [0.696981, 6.312944, 5.324033], [2.10879, 0.261165, 4.860111], [0.696981, 2.576846, 16.02574], [2.10879, 4.871409, 15.406802], [0.696981, -1.206397, 14.759712], [2.10879, 1.113511, 14.11714], [0.696981, 3.477314, 13.383515], [2.10879, 5.834682, 12.773413], [0.696981, -0.284554, 12.097152], [2.10879, 2.055143, 11.438552], [0.696981, 4.435023, 10.758039], [2.10879, 6.774719, 10.099438], [0.696981, 0.655483, 9.423177], [2.10879, 3.012851, 8.813076], [0.696981, 5.376655, 8.079451], [2.10879, 7.696562, 7.436878], [0.696981, 1.618757, 6.789789], [2.10879, 3.913319, 6.170851], [3.5206, 6.229001, 17.336479], [4.932409, 0.177222, 16.872557], [3.5206, 1.940327, 18.605692], [4.932409, 4.371226, 19.00581], [3.5206, -1.684727, 19.921226], [4.932409, 0.599334, 20.554629], [3.5206, 2.985345, 21.175423], [4.932409, 5.308832, 21.767718], [3.5206, 1.181334, 0.428872], [4.932409, 3.50482, 1.021167], [3.5206, 5.890831, 1.641961], [4.932409, 8.174893, 2.275364], [3.5206, 2.118939, 3.190781], [4.932409, 4.549839, 3.590899], [3.5206, 6.312944, 5.324033], [4.932409, 0.261165, 4.860111], [3.5206, 2.576846, 16.02574], [4.932409, 4.871409, 15.406802], [3.5206, -1.206397, 14.759712], [4.932409, 1.113511, 14.11714], [3.5206, 3.477314, 13.383515], [4.932409, 5.834682, 12.773413], [3.5206, -0.284554, 12.097152], [4.932409, 2.055143, 11.438552], [3.5206, 4.435023, 10.758039], [4.932409, 6.774719, 10.099438], [3.5206, 0.655483, 9.423177], [4.932409, 3.012851, 8.813076], [3.5206, 5.376655, 8.079451], [4.932409, 7.696562, 7.436878], [3.5206, 1.618757, 6.789789], [4.932409, 3.913319, 6.170851], [6.344218, 6.229001, 17.336479], [7.756028, 0.177222, 16.872557], [6.344218, 1.940327, 18.605692], [7.756028, 4.371226, 19.00581], [6.344218, -1.684727, 19.921226], [7.756028, 0.599334, 20.554629], [6.344218, 2.985345, 21.175423], [7.756028, 5.308832, 21.767718], [6.344218, 1.181334, 0.428872], [7.756028, 3.50482, 1.021167], [6.344218, 5.890831, 1.641961], [7.756028, 8.174893, 2.275364], [6.344218, 2.118939, 3.190781], [7.756028, 4.549839, 3.590899], [6.344218, 6.312944, 5.324033], [7.756028, 0.261165, 4.860111], [6.344218, 2.576846, 16.02574], [7.756028, 4.871409, 15.406802], [6.344218, -1.206397, 14.759712], [7.756028, 1.113511, 14.11714], [6.344218, 3.477314, 13.383515], [7.756028, 5.834682, 12.773413], [6.344218, -0.284554, 12.097152], [7.756028, 2.055143, 11.438552], [6.344218, 4.435023, 10.758039], [7.756028, 6.774719, 10.099438], [6.344218, 0.655483, 9.423177], [7.756028, 3.012851, 8.813076], [6.344218, 5.376655, 8.079451], [7.756028, 7.696562, 7.436878], [6.344218, 1.618757, 6.789789], [7.756028, 3.913319, 6.170851]]}}, {"cell": "Σ9(221) tilt boundary with one Hg", "site": "in place of one Al, 0.1 Å from site 1, with like sites only 2.82 Å apart, 10 neighbours at 2.65–2.94 Å and the next at 3.85", "energy_from_the_grain_eV": -0.537, "k_mesh": [6, 6, 2], "energy_eV": -65161.003028581705, "stress_GPa": [[0.3947, -0.0, -0.0], [-0.0, 0.1062, 0.0179], [-0.0, 0.0179, -0.5886]], "total_site_moment_bohr_magnetons": 0.0, "start_made_by": "relaxation in the learned potential PET-OMat", "start_angstrom": {"symbols": ["Al", "Al", "Al", "Al", "Al", "Al", "Al", "Al", "Al", "Al", "Al", "Al", "Al", "Al", "Al", "Al", "Al", "Al", "Al", "Al", "Al", "Al", "Al", "Al", "Al", "Al", "Al", "Al", "Al", "Al", "Al", "Al", "Hg", "Al", "Al", "Al", "Al", "Al", "Al", "Al", "Al", "Al", "Al", "Al", "Al", "Al", "Al", "Al", "Al", "Al", "Al", "Al", "Al", "Al", "Al", "Al", "Al", "Al", "Al", "Al", "Al", "Al", "Al", "Al", "Al", "Al", "Al", "Al", "Al", "Al", "Al", "Al", "Al", "Al", "Al", "Al", "Al", "Al", "Al", "Al", "Al", "Al", "Al", "Al", "Al", "Al", "Al", "Al", "Al", "Al", "Al", "Al", "Al", "Al", "Al", "Al"], "cell": [[8.470856, 0.0, 0.0], [0.0, 8.470856, 0.0], [0.0, -1.976533, 22.169873]], "positions": [[0.667647, 6.235968, 17.350458], [2.090932, 0.27167, 16.797676], [0.695084, 1.919519, 18.612515], [2.083295, 4.322404, 19.133398], [0.694659, -1.717738, 19.951004], [2.111963, 0.575482, 20.564631], [0.687886, 2.940255, 21.208537], [2.102453, 5.274732, 21.811099], [0.698233, 1.148397, 0.448424], [2.106359, 3.471862, 1.039997], [0.695482, 5.863562, 1.664443], [2.10742, 8.144311, 2.30649], [0.698025, 2.101711, 3.202985], [2.110237, 4.530271, 3.601351], [0.697861, 6.316285, 5.313894], [2.108937, 0.263916, 4.874847], [0.689272, 2.63614, 16.031794], [2.087786, 4.900336, 15.337551], [0.700683, -1.177277, 14.763911], [2.105792, 1.154228, 14.101157], [0.689128, 3.496006, 13.358928], [2.10774, 5.864248, 12.748651], [0.697383, -0.25852, 12.097364], [2.106793, 2.076757, 11.422257], [0.69561, 4.4586, 10.745789], [2.107949, 6.79827, 10.089597], [0.697051, 0.672128, 9.416242], [2.109138, 3.029958, 8.809555], [0.697233, 5.392946, 8.075367], [2.10987, 7.706435, 7.434282], [0.697826, 1.631747, 6.791624], [2.109407, 3.926163, 6.177641], [3.521544, 6.236082, 17.401328], [4.952156, 0.27167, 16.797676], [3.521544, 1.942936, 18.597688], [4.959792, 4.322404, 19.133398], [3.521544, -1.712059, 20.016693], [4.931125, 0.575482, 20.564631], [3.521544, 2.94147, 21.211661], [4.940634, 5.274732, 21.811099], [3.521544, 1.15979, 0.476108], [4.936729, 3.471862, 1.039997], [3.521544, 5.863724, 1.658724], [4.935667, 8.144311, 2.30649], [3.521544, 2.104048, 3.2123], [4.932851, 4.530271, 3.601351], [3.521544, 6.316229, 5.314233], [4.93415, 0.263916, 4.874847], [3.521544, 2.634273, 16.001467], [4.955302, 4.900336, 15.337551], [3.521544, -1.165501, 14.710161], [4.937295, 1.154228, 14.101157], [3.521544, 3.499658, 13.354058], [4.935348, 5.864248, 12.748651], [3.521544, -0.250934, 12.075244], [4.936294, 2.076757, 11.422257], [3.521544, 4.459265, 10.744968], [4.935139, 6.79827, 10.089597], [3.521544, 0.674482, 9.412239], [4.933949, 3.029958, 8.809555], [3.521544, 5.392989, 8.075867], [4.933218, 7.706435, 7.434282], [3.521544, 1.633322, 6.789307], [4.933681, 3.926163, 6.177641], [6.375441, 6.235968, 17.350458], [7.756972, 0.18308, 16.873471], [6.348004, 1.919519, 18.612515], [7.756972, 4.349045, 19.005138], [6.348429, -1.717738, 19.951004], [7.756972, 0.569854, 20.568438], [6.355201, 2.940255, 21.208537], [7.756972, 5.273897, 21.789879], [6.344854, 1.148397, 0.448424], [7.756972, 3.467157, 1.046639], [6.347605, 5.863562, 1.664443], [7.756972, 8.147643, 2.298987], [6.345062, 2.101711, 3.202985], [7.756972, 4.528192, 3.605326], [6.345227, 6.316285, 5.313894], [7.756972, 0.264061, 4.872555], [6.353816, 2.63614, 16.031794], [7.756972, 4.909555, 15.389038], [6.342405, -1.177277, 14.763911], [7.756972, 1.143228, 14.123658], [6.35396, 3.496006, 13.358928], [7.756972, 5.865735, 12.76634], [6.345705, -0.25852, 12.097364], [7.756972, 2.071331, 11.426352], [6.347477, 4.4586, 10.745789], [7.756972, 6.79785, 10.095182], [6.346037, 0.672128, 9.416242], [7.756972, 3.029, 8.810692], [6.345855, 5.392946, 8.075367], [7.756972, 7.70618, 7.434221], [6.345261, 1.631747, 6.791624], [7.756972, 3.924871, 6.180229]]}, "relaxed_by_dft_angstrom": {"symbols": ["Al", "Al", "Al", "Al", "Al", "Al", "Al", "Al", "Al", "Al", "Al", "Al", "Al", "Al", "Al", "Al", "Al", "Al", "Al", "Al", "Al", "Al", "Al", "Al", "Al", "Al", "Al", "Al", "Al", "Al", "Al", "Al", "Hg", "Al", "Al", "Al", "Al", "Al", "Al", "Al", "Al", "Al", "Al", "Al", "Al", "Al", "Al", "Al", "Al", "Al", "Al", "Al", "Al", "Al", "Al", "Al", "Al", "Al", "Al", "Al", "Al", "Al", "Al", "Al", "Al", "Al", "Al", "Al", "Al", "Al", "Al", "Al", "Al", "Al", "Al", "Al", "Al", "Al", "Al", "Al", "Al", "Al", "Al", "Al", "Al", "Al", "Al", "Al", "Al", "Al", "Al", "Al", "Al", "Al", "Al", "Al"], "cell": [[8.470856, 0.0, 0.0], [0.0, 8.470856, 0.0], [0.0, -1.976533, 22.169873]], "positions": [[0.670221, 6.25973, 17.348453], [2.094205, 0.249253, 16.822574], [0.694856, 1.921231, 18.614587], [2.087843, 4.319785, 19.09486], [0.689089, -1.715396, 19.956272], [2.111448, 0.569657, 20.56387], [0.692342, 2.948634, 21.20158], [2.10797, 5.278485, 21.794552], [0.699699, 1.153948, 0.452575], [2.110072, 3.478681, 1.034526], [0.697451, 5.860381, 1.659709], [2.109951, 8.138935, 2.299754], [0.699307, 2.098258, 3.189966], [2.109977, 4.531387, 3.604073], [0.698928, 6.319982, 5.323858], [2.11043, 0.268427, 4.867983], [0.696665, 2.625359, 16.035885], [2.089999, 4.894018, 15.358579], [0.694443, -1.176097, 14.747234], [2.108112, 1.148524, 14.105259], [0.694335, 3.501024, 13.370637], [2.109861, 5.865767, 12.760308], [0.69835, -0.258273, 12.09176], [2.109707, 2.082089, 11.42956], [0.698215, 4.458448, 10.752532], [2.109418, 6.79555, 10.091206], [0.698111, 0.673077, 9.420261], [2.109892, 3.031111, 8.812851], [0.697823, 5.394362, 8.078155], [2.108961, 7.707947, 7.435192], [0.69757, 1.630409, 6.792801], [2.110014, 3.924181, 6.180523], [3.521544, 6.210054, 17.390697], [4.948883, 0.249253, 16.822574], [3.521544, 1.933615, 18.602059], [4.955245, 4.319785, 19.09486], [3.521544, -1.71123, 19.982939], [4.931639, 0.569657, 20.56387], [3.521544, 2.949275, 21.200609], [4.935117, 5.278485, 21.794552], [3.521544, 1.156231, 0.464216], [4.933016, 3.478681, 1.034526], [3.521544, 5.860695, 1.656067], [4.933136, 8.138935, 2.299754], [3.521544, 2.101547, 3.194524], [4.933111, 4.531387, 3.604073], [3.521544, 6.318976, 5.323369], [4.932658, 0.268427, 4.867983], [3.521544, 2.613079, 16.012429], [4.953088, 4.894018, 15.358579], [3.521544, -1.168361, 14.72321], [4.934976, 1.148524, 14.105259], [3.521544, 3.507245, 13.368224], [4.933227, 5.865767, 12.760308], [3.521544, -0.25351, 12.079757], [4.933381, 2.082089, 11.42956], [3.521544, 4.463733, 10.751777], [4.93367, 6.79555, 10.091206], [3.521544, 0.67332, 9.416897], [4.933195, 3.031111, 8.812851], [3.521544, 5.392163, 8.075789], [4.934127, 7.707947, 7.435192], [3.521544, 1.630246, 6.79084], [4.933074, 3.924181, 6.180523], [6.372867, 6.25973, 17.348453], [7.756972, 0.202902, 16.855085], [6.348232, 1.921231, 18.614587], [7.756972, 4.353553, 19.00467], [6.353998, -1.715396, 19.956272], [7.756972, 0.574543, 20.579169], [6.350746, 2.948634, 21.20158], [7.756972, 5.274158, 21.791356], [6.343389, 1.153948, 0.452575], [7.756972, 3.475997, 1.039532], [6.345637, 5.860381, 1.659709], [7.756972, 8.141596, 2.289927], [6.34378, 2.098258, 3.189966], [7.756972, 4.528937, 3.604772], [6.34416, 6.319982, 5.323858], [7.756972, 0.267056, 4.864051], [6.346422, 2.625359, 16.035885], [7.756972, 4.904186, 15.406425], [6.348644, -1.176097, 14.747234], [7.756972, 1.148148, 14.119097], [6.348753, 3.501024, 13.370637], [7.756972, 5.859664, 12.768249], [6.344737, -0.258273, 12.09176], [7.756972, 2.075781, 11.435716], [6.344873, 4.458448, 10.752532], [7.756972, 6.794049, 10.09548], [6.344976, 0.673077, 9.420261], [7.756972, 3.031237, 8.816028], [6.345265, 5.394362, 8.078155], [7.756972, 7.70978, 7.434489], [6.345517, 1.630409, 6.792801], [7.756972, 3.925578, 6.18378]]}}, {"cell": "Σ9(221) tilt boundary with one Hg", "site": "in place of one Al, 0.2 Å from site 2, with like sites only 2.82 Å apart, 10 neighbours at 2.62–3.26 Å and the next at 3.86", "energy_from_the_grain_eV": -0.476, "k_mesh": [6, 6, 2], "energy_eV": -65160.947633570846, "stress_GPa": [[0.4477, -0.0, -0.0], [-0.0, 0.0989, 0.1717], [-0.0, 0.1717, -0.44]], "total_site_moment_bohr_magnetons": 0.0, "start_made_by": "relaxation in the learned potential PET-OMat", "start_angstrom": {"symbols": ["Al", "Al", "Al", "Al", "Al", "Al", "Al", "Al", "Al", "Al", "Al", "Al", "Al", "Al", "Al", "Al", "Al", "Al", "Al", "Al", "Al", "Al", "Al", "Al", "Al", "Al", "Al", "Al", "Al", "Al", "Al", "Al", "Al", "Al", "Al", "Al", "Al", "Al", "Al", "Al", "Al", "Al", "Al", "Al", "Al", "Al", "Al", "Al", "Al", "Al", "Al", "Al", "Al", "Al", "Al", "Al", "Al", "Al", "Al", "Al", "Al", "Al", "Al", "Al", "Al", "Al", "Al", "Al", "Al", "Al", "Al", "Al", "Al", "Al", "Al", "Hg", "Al", "Al", "Al", "Al", "Al", "Al", "Al", "Al", "Al", "Al", "Al", "Al", "Al", "Al", "Al", "Al", "Al", "Al", "Al", "Al"], "cell": [[8.470856, 0.0, 0.0], [0.0, 8.470856, 0.0], [0.0, -1.976533, 22.169873]], "positions": [[0.700648, 6.198892, 17.308686], [2.111297, 0.157453, 16.917865], [0.701569, 2.024741, 18.570444], [2.108029, 4.44465, 19.050313], [0.700307, -1.560394, 19.859585], [2.121215, 0.713228, 20.511633], [0.699995, 3.055465, 21.158148], [2.104894, 5.422677, 21.735546], [0.721688, 1.312253, 0.338804], [2.106426, 3.581379, 1.059446], [0.715538, 5.975638, 1.56619], [2.125466, 8.345274, 2.25216], [0.717696, 2.360097, 3.812333], [2.122753, 4.741275, 3.570806], [0.703942, 6.256653, 5.462777], [2.13191, 0.147241, 4.869594], [0.697608, 2.513045, 15.979884], [2.111566, 4.820204, 15.394039], [0.697917, -1.247295, 14.758458], [2.109763, 1.054342, 14.093979], [0.698308, 3.425385, 13.363753], [2.109358, 5.777551, 12.770931], [0.697879, -0.348411, 12.086124], [2.110389, 1.995933, 11.42572], [0.697317, 4.360062, 10.744869], [2.1096, 6.69506, 10.103105], [0.69824, 0.595071, 9.435462], [2.107606, 2.942138, 8.778855], [0.699593, 5.277694, 8.072289], [2.108903, 7.63487, 7.48711], [0.704379, 1.530872, 6.775559], [2.117896, 3.807208, 6.101819], [3.521544, 6.201567, 17.318627], [4.931791, 0.157453, 16.917865], [3.521544, 2.04189, 18.578304], [4.935058, 4.44465, 19.050313], [3.521544, -1.576135, 19.880595], [4.921872, 0.713228, 20.511633], [3.521544, 3.068743, 21.191286], [4.938193, 5.422677, 21.735546], [3.521544, 1.304485, 0.403892], [4.936662, 3.581379, 1.059446], [3.521544, 6.046868, 1.598414], [4.917622, 8.345274, 2.25216], [3.521544, 2.234687, 3.306458], [4.920334, 4.741275, 3.570806], [3.521544, 6.246412, 5.46219], [4.911177, 0.147241, 4.869594], [3.521544, 2.511727, 15.982304], [4.931522, 4.820204, 15.394039], [3.521544, -1.247864, 14.760844], [4.933324, 1.054342, 14.093979], [3.521544, 3.42384, 13.365151], [4.93373, 5.777551, 12.770931], [3.521544, -0.349995, 12.088293], [4.932698, 1.995933, 11.42572], [3.521544, 4.361648, 10.750661], [4.933488, 6.69506, 10.103105], [3.521544, 0.594451, 9.435913], [4.935481, 2.942138, 8.778855], [3.521544, 5.279976, 8.084111], [4.934185, 7.63487, 7.48711], [3.521544, 1.529943, 6.791273], [4.925192, 3.807208, 6.101819], [6.34244, 6.198892, 17.308686], [7.756972, 0.153198, 16.915945], [6.341519, 2.024741, 18.570444], [7.756972, 4.431204, 19.006465], [6.342781, -1.560394, 19.859585], [7.756972, 0.712392, 20.506892], [6.343093, 3.055465, 21.158148], [7.756972, 5.389929, 21.669048], [6.3214, 1.312253, 0.338804], [7.756972, 3.568531, 1.05151], [6.327549, 5.975638, 1.56619], [7.756972, 8.358897, 2.289462], [6.325392, 2.360097, 3.812333], [7.756972, 4.744796, 3.562978], [6.339146, 6.256653, 5.462777], [7.756972, 0.12215, 4.907231], [6.34548, 2.513045, 15.979884], [7.756972, 4.81964, 15.392266], [6.345171, -1.247295, 14.758458], [7.756972, 1.054613, 14.092248], [6.34478, 3.425385, 13.363753], [7.756972, 5.777927, 12.770834], [6.345209, -0.348411, 12.086124], [7.756972, 1.997331, 11.42619], [6.34577, 4.360062, 10.744869], [7.756972, 6.692647, 10.106302], [6.344847, 0.595071, 9.435462], [7.756972, 2.937728, 8.771115], [6.343495, 5.277694, 8.072289], [7.756972, 7.634669, 7.497449], [6.338708, 1.530872, 6.775559], [7.756972, 3.813579, 6.108297]]}, "relaxed_by_dft_angstrom": {"symbols": ["Al", "Al", "Al", "Al", "Al", "Al", "Al", "Al", "Al", "Al", "Al", "Al", "Al", "Al", "Al", "Al", "Al", "Al", "Al", "Al", "Al", "Al", "Al", "Al", "Al", "Al", "Al", "Al", "Al", "Al", "Al", "Al", "Al", "Al", "Al", "Al", "Al", "Al", "Al", "Al", "Al", "Al", "Al", "Al", "Al", "Al", "Al", "Al", "Al", "Al", "Al", "Al", "Al", "Al", "Al", "Al", "Al", "Al", "Al", "Al", "Al", "Al", "Al", "Al", "Al", "Al", "Al", "Al", "Al", "Al", "Al", "Al", "Al", "Al", "Al", "Hg", "Al", "Al", "Al", "Al", "Al", "Al", "Al", "Al", "Al", "Al", "Al", "Al", "Al", "Al", "Al", "Al", "Al", "Al", "Al", "Al"], "cell": [[8.470856, 0.0, 0.0], [0.0, 8.470856, 0.0], [0.0, -1.976533, 22.169873]], "positions": [[0.699239, 6.192739, 17.316028], [2.11099, 0.148671, 16.900887], [0.70171, 2.008151, 18.583132], [2.108899, 4.442072, 19.053148], [0.701465, -1.561126, 19.866472], [2.118456, 0.710905, 20.537954], [0.699918, 3.059171, 21.174977], [2.11129, 5.425321, 21.736875], [0.717678, 1.312988, 0.350267], [2.097403, 3.578339, 1.073644], [0.709315, 6.001242, 1.576971], [2.121522, 8.353661, 2.258692], [0.718792, 2.367938, 3.855432], [2.120834, 4.740508, 3.554889], [0.705094, 6.244192, 5.423738], [2.135325, 0.137825, 4.877872], [0.695647, 2.519667, 15.988674], [2.110421, 4.823551, 15.392458], [0.697374, -1.24747, 14.758564], [2.108162, 1.054349, 14.102963], [0.698105, 3.419155, 13.363916], [2.109087, 5.77662, 12.764689], [0.696919, -0.345403, 12.089676], [2.110919, 1.993239, 11.422869], [0.696271, 4.363982, 10.743934], [2.108206, 6.70068, 10.098026], [0.696274, 0.590203, 9.424849], [2.105926, 2.938512, 8.778111], [0.697289, 5.281075, 8.066153], [2.108048, 7.631051, 7.474007], [0.697447, 1.536138, 6.756184], [2.11506, 3.812334, 6.088779], [3.521544, 6.196938, 17.323186], [4.932097, 0.148671, 16.900887], [3.521544, 2.02588, 18.59315], [4.934189, 4.442072, 19.053148], [3.521544, -1.568959, 19.880778], [4.924631, 0.710905, 20.537954], [3.521544, 3.064755, 21.207865], [4.931798, 5.425321, 21.736875], [3.521544, 1.302835, 0.415088], [4.945685, 3.578339, 1.073644], [3.521544, 6.055723, 1.604253], [4.921566, 8.353661, 2.258692], [3.521544, 2.234081, 3.322913], [4.922254, 4.740508, 3.554889], [3.521544, 6.228853, 5.428861], [4.907763, 0.137825, 4.877872], [3.521544, 2.518582, 15.992672], [4.932666, 4.823551, 15.392458], [3.521544, -1.247903, 14.757942], [4.934926, 1.054349, 14.102963], [3.521544, 3.415893, 13.365845], [4.934, 5.77662, 12.764689], [3.521544, -0.346472, 12.091203], [4.932169, 1.993239, 11.422869], [3.521544, 4.364001, 10.746878], [4.934882, 6.70068, 10.098026], [3.521544, 0.589623, 9.427568], [4.937162, 2.938512, 8.778111], [3.521544, 5.281377, 8.079467], [4.93504, 7.631051, 7.474007], [3.521544, 1.539257, 6.782858], [4.928028, 3.812334, 6.088779], [6.343848, 6.192739, 17.316028], [7.756972, 0.144787, 16.898507], [6.341378, 2.008151, 18.583132], [7.756972, 4.425084, 19.014345], [6.341623, -1.561126, 19.866472], [7.756972, 0.706766, 20.527908], [6.34317, 3.059171, 21.174977], [7.756972, 5.399358, 21.677771], [6.325409, 1.312988, 0.350267], [7.756972, 3.575519, 1.058618], [6.333773, 6.001242, 1.576971], [7.756972, 8.383869, 2.263143], [6.324296, 2.367938, 3.855432], [7.756972, 4.738198, 3.548104], [6.337994, 6.244192, 5.423738], [7.756972, 0.108941, 4.87861], [6.34744, 2.519667, 15.988674], [7.756972, 4.824367, 15.390517], [6.345714, -1.24747, 14.758564], [7.756972, 1.055807, 14.101126], [6.344983, 3.419155, 13.363916], [7.756972, 5.778221, 12.764313], [6.346169, -0.345403, 12.089676], [7.756972, 1.99506, 11.423329], [6.346816, 4.363982, 10.743934], [7.756972, 6.69952, 10.09639], [6.346814, 0.590203, 9.424849], [7.756972, 2.935586, 8.768256], [6.345799, 5.281075, 8.066153], [7.756972, 7.63442, 7.471798], [6.345641, 1.536138, 6.756184], [7.756972, 3.821448, 6.092199]]}}, {"cell": "Σ9(221) tilt boundary with one Hg", "site": "in place of one Al, 0.6 Å from site 4, with like sites only 2.82 Å apart, 14 neighbours at 2.78–3.54 Å and the next at 4.17", "energy_from_the_grain_eV": -0.422, "k_mesh": [6, 6, 2], "energy_eV": -65160.88834128527, "stress_GPa": [[0.3565, -0.0, -0.0], [-0.0, 0.0164, 0.0068], [-0.0, 0.0068, -0.5911]], "total_site_moment_bohr_magnetons": 0.0, "start_made_by": "relaxation in the learned potential PET-OMat", "start_angstrom": {"symbols": ["Al", "Al", "Al", "Al", "Al", "Al", "Al", "Al", "Al", "Al", "Al", "Al", "Al", "Al", "Al", "Al", "Al", "Al", "Al", "Al", "Al", "Al", "Al", "Al", "Al", "Al", "Al", "Al", "Al", "Al", "Al", "Al", "Al", "Al", "Al", "Al", "Al", "Al", "Al", "Al", "Al", "Al", "Al", "Al", "Al", "Al", "Al", "Al", "Al", "Al", "Al", "Al", "Al", "Al", "Al", "Al", "Al", "Al", "Al", "Al", "Al", "Al", "Al", "Al", "Al", "Al", "Al", "Hg", "Al", "Al", "Al", "Al", "Al", "Al", "Al", "Al", "Al", "Al", "Al", "Al", "Al", "Al", "Al", "Al", "Al", "Al", "Al", "Al", "Al", "Al", "Al", "Al", "Al", "Al", "Al", "Al"], "cell": [[8.470856, 0.0, 0.0], [0.0, 8.470856, 0.0], [0.0, -1.976533, 22.169873]], "positions": [[0.733278, 6.331566, 17.349083], [2.137518, 0.206439, 16.766253], [0.745225, 1.739341, 18.614507], [2.119684, 4.346984, 19.034107], [0.690389, -1.648674, 19.95397], [2.128933, 0.587895, 20.644055], [0.697118, 2.962195, 21.204304], [2.094676, 5.295637, 21.76868], [0.700702, 1.172657, 0.48215], [2.112739, 3.497702, 1.070698], [0.699012, 5.880414, 1.664055], [2.10978, 8.153873, 2.308613], [0.698529, 2.126993, 3.223326], [2.112713, 4.567345, 3.616347], [0.698023, 6.33119, 5.338122], [2.109635, 0.27517, 4.878656], [0.709348, 2.583058, 16.011793], [2.101489, 4.897724, 15.419954], [0.698329, -1.192522, 14.732316], [2.116164, 1.138337, 14.087734], [0.696559, 3.498368, 13.38351], [2.107699, 5.844508, 12.769743], [0.699362, -0.265824, 12.086732], [2.111086, 2.076958, 11.432919], [0.699196, 4.450491, 10.756025], [2.110062, 6.789738, 10.101158], [0.698708, 0.671845, 9.425368], [2.110613, 3.02912, 8.816737], [0.698415, 5.392718, 8.08559], [2.109824, 7.710163, 7.445926], [0.698192, 1.634341, 6.802184], [2.109084, 3.926424, 6.184212], [3.521544, 6.239582, 17.358878], [4.90557, 0.206439, 16.766253], [3.521544, 1.889674, 18.621512], [4.923403, 4.346984, 19.034107], [3.521544, -1.692178, 19.948134], [4.914154, 0.587895, 20.644055], [3.521544, 2.976101, 21.192803], [4.948411, 5.295637, 21.76868], [3.521544, 1.152437, 0.475002], [4.930348, 3.497702, 1.070698], [3.521544, 5.886098, 1.642754], [4.933307, 8.153873, 2.308613], [3.521544, 2.128325, 3.221909], [4.930374, 4.567345, 3.616347], [3.521544, 6.328635, 5.340388], [4.933452, 0.27517, 4.878656], [3.521544, 2.618476, 16.039478], [4.941599, 4.897724, 15.419954], [3.521544, -1.209708, 14.733421], [4.926924, 1.138337, 14.087734], [3.521544, 3.498992, 13.392716], [4.935389, 5.844508, 12.769743], [3.521544, -0.270281, 12.088272], [4.932001, 2.076958, 11.432919], [3.521544, 4.451236, 10.761027], [4.933025, 6.789738, 10.101158], [3.521544, 0.671842, 9.424437], [4.932475, 3.02912, 8.816737], [3.521544, 5.391322, 8.085827], [4.933263, 7.710163, 7.445926], [3.521544, 1.63417, 6.79897], [4.934004, 3.926424, 6.184212], [6.309809, 6.331566, 17.349083], [7.756972, 0.196026, 16.777683], [6.297863, 1.739341, 18.614507], [7.756972, 4.127999, 18.519589], [6.352698, -1.648674, 19.95397], [7.756972, 0.620101, 20.645868], [6.345969, 2.962195, 21.204304], [7.756972, 5.309011, 21.794589], [6.342386, 1.172657, 0.48215], [7.756972, 3.496016, 1.089187], [6.344075, 5.880414, 1.664055], [7.756972, 8.152976, 2.307429], [6.344558, 2.126993, 3.223326], [7.756972, 4.565767, 3.625327], [6.345065, 6.33119, 5.338122], [7.756972, 0.276299, 4.878829], [6.33374, 2.583058, 16.011793], [7.756972, 4.916145, 15.392801], [6.344759, -1.192522, 14.732316], [7.756972, 1.13968, 14.092977], [6.346528, 3.498368, 13.38351], [7.756972, 5.852028, 12.755143], [6.343725, -0.265824, 12.086732], [7.756972, 2.075003, 11.433311], [6.343892, 4.450491, 10.756025], [7.756972, 6.790535, 10.096942], [6.344379, 0.671845, 9.425368], [7.756972, 3.027881, 8.818749], [6.344672, 5.392718, 8.08559], [7.756972, 7.711188, 7.444766], [6.344896, 1.634341, 6.802184], [7.756972, 3.926274, 6.188776]]}, "relaxed_by_dft_angstrom": {"symbols": ["Al", "Al", "Al", "Al", "Al", "Al", "Al", "Al", "Al", "Al", "Al", "Al", "Al", "Al", "Al", "Al", "Al", "Al", "Al", "Al", "Al", "Al", "Al", "Al", "Al", "Al", "Al", "Al", "Al", "Al", "Al", "Al", "Al", "Al", "Al", "Al", "Al", "Al", "Al", "Al", "Al", "Al", "Al", "Al", "Al", "Al", "Al", "Al", "Al", "Al", "Al", "Al", "Al", "Al", "Al", "Al", "Al", "Al", "Al", "Al", "Al", "Al", "Al", "Al", "Al", "Al", "Al", "Hg", "Al", "Al", "Al", "Al", "Al", "Al", "Al", "Al", "Al", "Al", "Al", "Al", "Al", "Al", "Al", "Al", "Al", "Al", "Al", "Al", "Al", "Al", "Al", "Al", "Al", "Al", "Al", "Al"], "cell": [[8.470856, 0.0, 0.0], [0.0, 8.470856, 0.0], [0.0, -1.976533, 22.169873]], "positions": [[0.736386, 6.324076, 17.337466], [2.133979, 0.205533, 16.811146], [0.742311, 1.784102, 18.629951], [2.119069, 4.352359, 19.032956], [0.69469, -1.679136, 19.949647], [2.122346, 0.571292, 20.625643], [0.691487, 2.962821, 21.204939], [2.102116, 5.292521, 21.772378], [0.700227, 1.181385, 0.474658], [2.110391, 3.506522, 1.052446], [0.700364, 5.885456, 1.665731], [2.108975, 8.161655, 2.299737], [0.697948, 2.126666, 3.224286], [2.11182, 4.564427, 3.607292], [0.698573, 6.327475, 5.339871], [2.110097, 0.270422, 4.875247], [0.708188, 2.573581, 16.019006], [2.104052, 4.890921, 15.412209], [0.696878, -1.185193, 14.742715], [2.114533, 1.135543, 14.101341], [0.695866, 3.499758, 13.38556], [2.107773, 5.849494, 12.771061], [0.698998, -0.266303, 12.090449], [2.109235, 2.075649, 11.437716], [0.699291, 4.452874, 10.760672], [2.109262, 6.790323, 10.098903], [0.697051, 0.672174, 9.427559], [2.109523, 3.032851, 8.818515], [0.697241, 5.391068, 8.083786], [2.109383, 7.710761, 7.446265], [0.697606, 1.633473, 6.799458], [2.108261, 3.926519, 6.181224], [3.521544, 6.237056, 17.346777], [4.909109, 0.205533, 16.811146], [3.521544, 1.904464, 18.63367], [4.924019, 4.352359, 19.032956], [3.521544, -1.699419, 19.936814], [4.920742, 0.571292, 20.625643], [3.521544, 2.965151, 21.197433], [4.940971, 5.292521, 21.772378], [3.521544, 1.164108, 0.469585], [4.932697, 3.506522, 1.052446], [3.521544, 5.890344, 1.648406], [4.934112, 8.161655, 2.299737], [3.521544, 2.125212, 3.217776], [4.931267, 4.564427, 3.607292], [3.521544, 6.32606, 5.337297], [4.93299, 0.270422, 4.875247], [3.521544, 2.609033, 16.046116], [4.939035, 4.890921, 15.412209], [3.521544, -1.198915, 14.741266], [4.928554, 1.135543, 14.101341], [3.521544, 3.49635, 13.39218], [4.935315, 5.849494, 12.771061], [3.521544, -0.269553, 12.089552], [4.933853, 2.075649, 11.437716], [3.521544, 4.453096, 10.764535], [4.933825, 6.790323, 10.098903], [3.521544, 0.67401, 9.427286], [4.933565, 3.032851, 8.818515], [3.521544, 5.392509, 8.085414], [4.933705, 7.710761, 7.446265], [3.521544, 1.634128, 6.797823], [4.934826, 3.926519, 6.181224], [6.306701, 6.324076, 17.337466], [7.756972, 0.189359, 16.831464], [6.300776, 1.784102, 18.629951], [7.756972, 4.142839, 18.451778], [6.348397, -1.679136, 19.949647], [7.756972, 0.586884, 20.622618], [6.3516, 2.962821, 21.204939], [7.756972, 5.301626, 21.794527], [6.342861, 1.181385, 0.474658], [7.756972, 3.505682, 1.073471], [6.342723, 5.885456, 1.665731], [7.756972, 8.160863, 2.293776], [6.34514, 2.126666, 3.224286], [7.756972, 4.566074, 3.61871], [6.344515, 6.327475, 5.339871], [7.756972, 0.272231, 4.871577], [6.3349, 2.573581, 16.019006], [7.756972, 4.905284, 15.400528], [6.34621, -1.185193, 14.742715], [7.756972, 1.135658, 14.104232], [6.347222, 3.499758, 13.38556], [7.756972, 5.855931, 12.767065], [6.344089, -0.266303, 12.090449], [7.756972, 2.076467, 11.435669], [6.343796, 4.452874, 10.760672], [7.756972, 6.789012, 10.099756], [6.346037, 0.672174, 9.427559], [7.756972, 3.030872, 8.819302], [6.345847, 5.391068, 8.083786], [7.756972, 7.711996, 7.444437], [6.345482, 1.633473, 6.799458], [7.756972, 3.92545, 6.18464]]}}, {"cell": "Σ9(221) tilt boundary with one Hg", "site": "interstitial, with like sites only 2.81 Å apart, 8 neighbours at 2.60–2.95 Å and the next at 3.41", "energy_from_the_grain_eV": 0.159, "k_mesh": [6, 6, 2], "energy_eV": -65700.5943638004, "stress_GPa": [[-0.4776, -0.0, -0.0], [-0.0, -1.1436, 0.1967], [-0.0, 0.1967, -1.8098]], "total_site_moment_bohr_magnetons": 0.0, "start_made_by": "relaxation in the learned potential PET-OMat", "start_angstrom": {"symbols": ["Al", "Al", "Al", "Al", "Al", "Al", "Al", "Al", "Al", "Al", "Al", "Al", "Al", "Al", "Al", "Al", "Al", "Al", "Al", "Al", "Al", "Al", "Al", "Al", "Al", "Al", "Al", "Al", "Al", "Al", "Al", "Al", "Al", "Al", "Al", "Al", "Al", "Al", "Al", "Al", "Al", "Al", "Al", "Al", "Al", "Al", "Al", "Al", "Al", "Al", "Al", "Al", "Al", "Al", "Al", "Al", "Al", "Al", "Al", "Al", "Al", "Al", "Al", "Al", "Al", "Al", "Al", "Al", "Al", "Al", "Al", "Al", "Al", "Al", "Al", "Al", "Al", "Al", "Al", "Al", "Al", "Al", "Al", "Al", "Al", "Al", "Al", "Al", "Al", "Al", "Al", "Al", "Al", "Al", "Al", "Al", "Hg"], "cell": [[8.470856, 0.0, 0.0], [0.0, 8.470856, 0.0], [0.0, -1.976533, 22.169873]], "positions": [[0.698934, 6.187069, 17.300727], [2.109264, 0.142527, 16.967993], [0.702154, 2.053244, 18.580037], [2.109264, 4.454521, 19.021006], [0.698676, -1.580452, 19.822379], [2.109264, 0.709885, 20.478124], [0.70385, 3.11194, 21.132855], [2.109264, 5.434101, 21.732359], [0.664814, 1.300463, 0.251501], [2.109264, 3.639261, 0.948415], [0.728808, 6.012593, 1.62484], [2.109264, 8.462592, 2.143516], [0.45064, 2.233451, 2.791213], [2.109264, 4.435551, 3.662834], [0.091944, 5.998998, 5.666274], [2.109264, 1.644987, 4.74921], [0.695453, 2.483482, 16.002523], [2.109264, 4.787199, 15.421928], [0.697123, -1.27012, 14.790114], [2.109264, 1.022785, 14.141127], [0.694337, 3.397955, 13.412997], [2.109264, 5.746715, 12.81547], [0.690786, -0.393807, 12.148702], [2.109264, 1.960306, 11.513466], [0.682224, 4.337299, 10.827522], [2.109264, 6.664749, 10.160891], [0.698761, 0.534524, 9.56253], [2.109264, 2.931995, 8.936162], [0.658978, 5.25102, 8.206618], [2.109264, 7.535126, 7.454513], [0.726872, 1.474278, 7.05226], [2.109264, 3.896719, 6.316071], [3.519595, 6.187069, 17.300727], [4.930812, 0.141289, 16.968634], [3.516374, 2.053244, 18.580037], [4.92715, 4.456873, 19.014082], [3.519853, -1.580452, 19.822379], [4.938996, 0.701348, 20.441851], [3.514678, 3.11194, 21.132855], [4.929104, 5.428867, 21.729525], [3.553714, 1.300463, 0.251501], [4.960168, 3.6716, 0.867576], [3.48972, 6.012593, 1.62484], [4.968482, 8.28851, 2.213172], [3.767888, 2.233451, 2.791213], [4.946716, 4.576379, 3.511374], [4.126584, 5.998998, 5.666274], [4.538088, 0.302872, 4.85674], [3.523075, 2.483482, 16.002523], [4.936231, 4.790587, 15.427665], [3.521405, -1.27012, 14.790114], [4.932906, 1.025204, 14.131118], [3.524191, 3.397955, 13.412997], [4.93854, 5.75033, 12.823561], [3.527742, -0.393807, 12.148702], [4.933261, 1.973504, 11.487815], [3.536304, 4.337299, 10.827522], [4.954082, 6.657699, 10.151223], [3.519767, 0.534524, 9.56253], [4.964039, 2.917322, 8.838492], [3.559551, 5.25102, 8.206618], [4.956167, 7.633237, 7.554373], [3.491656, 1.474278, 7.05226], [4.951557, 3.534362, 6.086066], [6.344692, 6.194704, 17.321677], [7.758572, 0.141289, 16.968634], [6.344692, 2.054788, 18.550628], [7.762235, 4.456873, 19.014082], [6.344692, -1.578497, 19.871425], [7.750388, 0.701348, 20.441851], [6.344692, 3.123498, 21.06492], [7.76028, 5.428867, 21.729525], [6.344692, 1.317513, 0.388132], [7.729216, 3.6716, 0.867576], [6.344692, 5.964484, 1.54925], [7.720902, 8.28851, 2.213172], [6.344692, 2.213669, 3.855199], [7.742668, 4.576379, 3.511374], [6.344692, 6.848483, 4.277293], [8.151297, 0.302872, 4.85674], [6.344692, 2.483966, 15.985404], [7.753153, 4.790587, 15.427665], [6.344692, -1.266734, 14.799617], [7.756478, 1.025204, 14.131118], [6.344692, 3.405244, 13.396939], [7.750845, 5.75033, 12.823561], [6.344692, -0.376704, 12.143269], [7.756124, 1.973504, 11.487815], [6.344692, 4.349078, 10.775713], [7.735302, 6.657699, 10.151223], [6.344692, 0.579855, 9.521595], [7.725345, 2.917322, 8.838492], [6.344692, 5.224048, 7.87431], [7.733218, 7.633237, 7.554373], [6.344692, 1.326568, 6.74479], [7.737828, 3.534362, 6.086066], [2.109264, 7.242792, 4.491286]]}, "relaxed_by_dft_angstrom": {"symbols": ["Al", "Al", "Al", "Al", "Al", "Al", "Al", "Al", "Al", "Al", "Al", "Al", "Al", "Al", "Al", "Al", "Al", "Al", "Al", "Al", "Al", "Al", "Al", "Al", "Al", "Al", "Al", "Al", "Al", "Al", "Al", "Al", "Al", "Al", "Al", "Al", "Al", "Al", "Al", "Al", "Al", "Al", "Al", "Al", "Al", "Al", "Al", "Al", "Al", "Al", "Al", "Al", "Al", "Al", "Al", "Al", "Al", "Al", "Al", "Al", "Al", "Al", "Al", "Al", "Al", "Al", "Al", "Al", "Al", "Al", "Al", "Al", "Al", "Al", "Al", "Al", "Al", "Al", "Al", "Al", "Al", "Al", "Al", "Al", "Al", "Al", "Al", "Al", "Al", "Al", "Al", "Al", "Al", "Al", "Al", "Al", "Hg"], "cell": [[8.470856, 0.0, 0.0], [0.0, 8.470856, 0.0], [0.0, -1.976533, 22.169873]], "positions": [[0.700902, 6.179708, 17.303858], [2.109264, 0.131219, 16.962335], [0.702171, 2.059168, 18.576277], [2.109264, 4.467774, 19.031917], [0.700446, -1.583759, 19.834444], [2.109264, 0.707062, 20.476233], [0.700012, 3.106724, 21.140713], [2.109264, 5.428811, 21.750538], [0.675921, 1.297419, 0.275359], [2.109264, 3.643061, 0.943512], [0.716416, 6.026013, 1.632481], [2.109264, 8.458184, 2.181387], [0.47786, 2.235272, 2.837533], [2.109264, 4.456898, 3.638132], [0.099645, 6.011885, 5.6055], [2.109264, 1.580316, 4.764742], [0.694197, 2.488227, 15.996491], [2.109264, 4.788511, 15.419556], [0.697144, -1.271684, 14.79181], [2.109264, 1.019831, 14.1454], [0.693745, 3.396211, 13.408468], [2.109264, 5.746309, 12.812411], [0.694186, -0.394684, 12.144939], [2.109264, 1.957622, 11.508125], [0.688461, 4.339745, 10.819726], [2.109264, 6.665025, 10.148432], [0.702404, 0.528925, 9.540709], [2.109264, 2.933621, 8.929826], [0.671312, 5.248477, 8.178334], [2.109264, 7.539927, 7.436096], [0.722171, 1.500598, 7.036916], [2.109264, 3.876164, 6.279395], [3.517626, 6.179708, 17.303858], [4.930844, 0.131461, 16.955534], [3.516358, 2.059168, 18.576277], [4.925964, 4.46795, 19.017584], [3.518083, -1.583759, 19.834444], [4.936038, 0.701272, 20.442408], [3.518517, 3.106724, 21.140713], [4.929169, 5.424666, 21.735672], [3.542607, 1.297419, 0.275359], [4.962144, 3.659405, 0.86245], [3.502112, 6.026013, 1.632481], [4.966162, 8.307106, 2.228095], [3.740669, 2.235272, 2.837533], [4.957142, 4.55049, 3.501106], [4.118883, 6.011885, 5.6055], [4.55868, 0.289449, 4.885893], [3.524331, 2.488227, 15.996491], [4.936484, 4.793763, 15.420898], [3.521384, -1.271684, 14.79181], [4.93343, 1.02226, 14.132799], [3.524783, 3.396211, 13.408468], [4.937359, 5.750718, 12.81471], [3.524342, -0.394684, 12.144939], [4.93312, 1.963668, 11.483469], [3.530067, 4.339745, 10.819726], [4.947933, 6.657991, 10.14965], [3.516124, 0.528925, 9.540709], [4.958156, 2.909419, 8.850468], [3.547216, 5.248477, 8.178334], [4.952395, 7.627863, 7.550323], [3.496358, 1.500598, 7.036916], [4.95013, 3.576761, 6.103772], [6.344692, 6.187702, 17.324152], [7.75854, 0.131461, 16.955534], [6.344692, 2.065102, 18.546533], [7.76342, 4.46795, 19.017584], [6.344692, -1.581877, 19.879396], [7.753346, 0.701272, 20.442408], [6.344692, 3.115232, 21.073347], [7.760215, 5.424666, 21.735672], [6.344692, 1.30638, 0.381541], [7.72724, 3.659405, 0.86245], [6.344692, 5.983533, 1.553073], [7.723222, 8.307106, 2.228095], [6.344692, 2.19824, 3.91403], [7.732242, 4.55049, 3.501106], [6.344692, 6.84095, 4.217251], [8.130705, 0.289449, 4.885893], [6.344692, 2.489015, 15.979651], [7.7529, 4.793763, 15.420898], [6.344692, -1.270349, 14.797005], [7.755955, 1.02226, 14.132799], [6.344692, 3.402867, 13.391061], [7.752025, 5.750718, 12.81471], [6.344692, -0.380263, 12.140397], [7.756265, 1.963668, 11.483469], [6.344692, 4.349054, 10.776356], [7.741451, 6.657991, 10.14965], [6.344692, 0.566958, 9.5044], [7.731228, 2.909419, 8.850468], [6.344692, 5.243272, 7.938802], [7.736989, 7.627863, 7.550323], [6.344692, 1.37688, 6.76403], [7.739254, 3.576761, 6.103772], [2.109264, 7.241612, 4.501407]]}}, {"cell": "clean Σ5(100) twist boundary", "dft_version": "0.2.0", "k_mesh": [6, 6, 3], "energy_eV": -54036.166328164334, "stress_GPa": [[-0.0822, -0.0, -0.0], [-0.0, -0.0822, -0.0], [-0.0, -0.0, 0.0607]], "total_site_moment_bohr_magnetons": 0.0, "start_made_by": "relaxation in the learned potential PET-OMat", "start_angstrom": {"symbols": ["Al", "Al", "Al", "Al", "Al", "Al", "Al", "Al", "Al", "Al", "Al", "Al", "Al", "Al", "Al", "Al", "Al", "Al", "Al", "Al", "Al", "Al", "Al", "Al", "Al", "Al", "Al", "Al", "Al", "Al", "Al", "Al", "Al", "Al", "Al", "Al", "Al", "Al", "Al", "Al", "Al", "Al", "Al", "Al", "Al", "Al", "Al", "Al", "Al", "Al", "Al", "Al", "Al", "Al", "Al", "Al", "Al", "Al", "Al", "Al", "Al", "Al", "Al", "Al", "Al", "Al", "Al", "Al", "Al", "Al", "Al", "Al", "Al", "Al", "Al", "Al", "Al", "Al", "Al", "Al", "Al", "Al", "Al", "Al", "Al", "Al", "Al", "Al", "Al", "Al", "Al", "Al", "Al", "Al", "Al", "Al", "Al", "Al", "Al", "Al"], "cell": [[8.470856, -2.823619, 0.0], [2.823619, 8.470856, 0.0], [0.0, 0.0, 20.58118]], "positions": [[8.517348, 2.844556, 16.66995], [2.781932, 2.82742, 16.66995], [2.834589, 5.615518, 16.66995], [8.473259, -2.81125, 16.311256], [8.464691, 0.056458, 16.66995], [9.920621, 4.264508, 18.564726], [4.254542, 4.212245, 18.564726], [7.044739, 1.459731, 18.564726], [1.37866, 1.407468, 18.564726], [9.885069, 1.424179, 18.669781], [8.473259, -2.81125, 0.010575], [8.441166, 0.01329, 0.010575], [8.47418, 2.868081, 0.010575], [2.8251, 2.803895, 0.010575], [2.858114, 5.658686, 0.010575], [1.37866, 1.407468, 2.037605], [9.885069, 1.424179, 1.93255], [9.920621, 4.264508, 2.037605], [4.254542, 4.212245, 2.037605], [7.044739, 1.459731, 2.037605], [2.781932, 2.82742, 3.932381], [2.834589, 5.615518, 3.932381], [5.64964, 2.835988, 4.291075], [8.464691, 0.056458, 3.932381], [8.517348, 2.844556, 3.932381], [3.141691, 6.536823, 14.222971], [8.15759, -0.864847, 14.222971], [7.596043, 3.151658, 14.222971], [9.885069, 1.424179, 14.581665], [3.703238, 2.520319, 14.222971], [7.943236, 1.160232, 12.328196], [1.678159, 2.305965, 12.328196], [9.621122, 3.366012, 12.328196], [3.356045, 4.511744, 12.328196], [5.64964, 2.835988, 12.22314], [9.885069, 1.424179, 10.301166], [3.654588, 2.527399, 10.301166], [3.13461, 6.488174, 10.301166], [8.16467, -0.816198, 10.301166], [7.644692, 3.144577, 10.301166], [3.356045, 4.511744, 8.274135], [8.473259, -2.81125, 8.379191], [7.943236, 1.160232, 8.274135], [1.678159, 2.305965, 8.274135], [9.621122, 3.366012, 8.274135], [8.15759, -0.864847, 6.37936], [7.596043, 3.151658, 6.37936], [9.885069, 1.424179, 6.020666], [3.703238, 2.520319, 6.37936], [3.141691, 6.536823, 6.37936], [2.870111, 0.020937, 16.66995], [8.42917, 5.651039, 16.66995], [5.658208, -0.03172, 16.66995], [5.64964, 2.835988, 16.311256], [5.641073, 5.703696, 16.66995], [4.273384, 1.44089, 18.564726], [7.078161, -1.434993, 18.564726], [4.22112, 7.106969, 18.564726], [7.025897, 4.231086, 18.564726], [4.237831, -1.39944, 18.669781], [5.64964, 2.835988, 0.010575], [5.617548, 5.660528, 0.010575], [2.826943, 0.044462, 0.010575], [8.472338, 5.627514, 0.010575], [5.681733, 0.011448, 0.010575], [7.025897, 4.231086, 2.037605], [4.237831, -1.39944, 1.93255], [4.273384, 1.44089, 2.037605], [7.078161, -1.434993, 2.037605], [4.22112, 7.106969, 2.037605], [8.42917, 5.651039, 3.932381], [5.658208, -0.03172, 3.932381], [0.002403, 0.012369, 4.291075], [5.641073, 5.703696, 3.932381], [2.870111, 0.020937, 3.932381], [5.96531, 0.889586, 14.222971], [5.333971, 4.782391, 14.222971], [1.948805, 0.328039, 14.222971], [4.237831, -1.39944, 14.581665], [9.350475, 5.343937, 14.222971], [5.119617, 6.80747, 12.328196], [7.325396, 5.129583, 12.328196], [3.973885, 0.542393, 12.328196], [6.179664, -1.135494, 12.328196], [0.002403, 0.012369, 12.22314], [4.237831, -1.39944, 10.301166], [9.301826, 5.351018, 10.301166], [5.958229, 0.840936, 10.301166], [5.341052, 4.83104, 10.301166], [1.997455, 0.320958, 10.301166], [6.179664, -1.135494, 8.274135], [5.64964, 2.835988, 8.379191], [5.119617, 6.80747, 8.274135], [7.325396, 5.129583, 8.274135], [3.973885, 0.542393, 8.274135], [5.333971, 4.782391, 6.37936], [1.948805, 0.328039, 6.37936], [4.237831, -1.39944, 6.020666], [9.350475, 5.343937, 6.37936], [5.96531, 0.889586, 6.37936]]}, "relaxed_by_dft_angstrom": {"symbols": ["Al", "Al", "Al", "Al", "Al", "Al", "Al", "Al", "Al", "Al", "Al", "Al", "Al", "Al", "Al", "Al", "Al", "Al", "Al", "Al", "Al", "Al", "Al", "Al", "Al", "Al", "Al", "Al", "Al", "Al", "Al", "Al", "Al", "Al", "Al", "Al", "Al", "Al", "Al", "Al", "Al", "Al", "Al", "Al", "Al", "Al", "Al", "Al", "Al", "Al", "Al", "Al", "Al", "Al", "Al", "Al", "Al", "Al", "Al", "Al", "Al", "Al", "Al", "Al", "Al", "Al", "Al", "Al", "Al", "Al", "Al", "Al", "Al", "Al", "Al", "Al", "Al", "Al", "Al", "Al", "Al", "Al", "Al", "Al", "Al", "Al", "Al", "Al", "Al", "Al", "Al", "Al", "Al", "Al", "Al", "Al", "Al", "Al", "Al", "Al"], "cell": [[8.470856, -2.823619, 0.0], [2.823619, 8.470856, 0.0], [0.0, 0.0, 20.58118]], "positions": [[8.516892, 2.835387, 16.662314], [2.782389, 2.836589, 16.662314], [2.825421, 5.615974, 16.662314], [8.473259, -2.811249, 16.359196], [8.47386, 0.056002, 16.662314], [9.909725, 4.260943, 18.573908], [4.250977, 4.223141, 18.573908], [7.048304, 1.448835, 18.573908], [1.389556, 1.411033, 18.573908], [9.885068, 1.424179, 18.658242], [8.473259, -2.811249, 0.010576], [8.453695, 0.012795, 0.010576], [8.473685, 2.855552, 0.010576], [2.825596, 2.816424, 0.010576], [2.845586, 5.659181, 0.010576], [1.389556, 1.411033, 2.028423], [9.885068, 1.424179, 1.944089], [9.909725, 4.260943, 2.028423], [4.250977, 4.223141, 2.028423], [7.048304, 1.448835, 2.028423], [2.782389, 2.836589, 3.940017], [2.825421, 5.615974, 3.940017], [5.64964, 2.835988, 4.243135], [8.47386, 0.056002, 3.940017], [8.516892, 2.835387, 3.940017], [3.134082, 6.541959, 14.230607], [8.165199, -0.869983, 14.230607], [7.590907, 3.144048, 14.230607], [9.885068, 1.424179, 14.533725], [3.708374, 2.527928, 14.230607], [7.933846, 1.153654, 12.319013], [1.684737, 2.296575, 12.319013], [9.614544, 3.375401, 12.319013], [3.365435, 4.518322, 12.319013], [5.64964, 2.835988, 12.234679], [9.885068, 1.424179, 10.301166], [3.66171, 2.53772, 10.301166], [3.12429, 6.495295, 10.301166], [8.174991, -0.823319, 10.301166], [7.637571, 3.134256, 10.301166], [3.365435, 4.518322, 8.283318], [8.473259, -2.811249, 8.367652], [7.933846, 1.153654, 8.283318], [1.684737, 2.296575, 8.283318], [9.614544, 3.375401, 8.283318], [8.165199, -0.869983, 6.371724], [7.590907, 3.144048, 6.371724], [9.885068, 1.424179, 6.068606], [3.708374, 2.527928, 6.371724], [3.134082, 6.541959, 6.371724], [2.869654, 0.011768, 16.662314], [8.429627, 5.660208, 16.662314], [5.649039, -0.031263, 16.662314], [5.64964, 2.835988, 16.359196], [5.650242, 5.703239, 16.662314], [4.262487, 1.437325, 18.573908], [7.074596, -1.424096, 18.573908], [4.224685, 7.096072, 18.573908], [7.036793, 4.234651, 18.573908], [4.237831, -1.39944, 18.658242], [5.64964, 2.835988, 0.010576], [5.630077, 5.660033, 0.010576], [2.826447, 0.031933, 0.010576], [8.472833, 5.640043, 0.010576], [5.669204, 0.011943, 0.010576], [7.036793, 4.234651, 2.028423], [4.237831, -1.39944, 1.944089], [4.262487, 1.437325, 2.028423], [7.074596, -1.424096, 2.028423], [4.224685, 7.096072, 2.028423], [8.429627, 5.660208, 3.940017], [5.649039, -0.031263, 3.940017], [0.002403, 0.01237, 4.243135], [5.650242, 5.703239, 3.940017], [2.869654, 0.011768, 3.940017], [5.957701, 0.894722, 14.230607], [5.34158, 4.777254, 14.230607], [1.943669, 0.32043, 14.230607], [4.237831, -1.39944, 14.533725], [9.355611, 5.351546, 14.230607], [5.110227, 6.800892, 12.319013], [7.331974, 5.120194, 12.319013], [3.967307, 0.551783, 12.319013], [6.189053, -1.128916, 12.319013], [0.002403, 0.01237, 12.234679], [4.237831, -1.39944, 10.301166], [9.308947, 5.361338, 10.301166], [5.947909, 0.848057, 10.301166], [5.351372, 4.823919, 10.301166], [1.990334, 0.310638, 10.301166], [6.189053, -1.128916, 8.283318], [5.64964, 2.835988, 8.367652], [5.110227, 6.800892, 8.283318], [7.331974, 5.120194, 8.283318], [3.967307, 0.551783, 8.283318], [5.34158, 4.777254, 6.371724], [1.943669, 0.32043, 6.371724], [4.237831, -1.39944, 6.068606], [9.355611, 5.351546, 6.371724], [5.957701, 0.894722, 6.371724]]}}, {"cell": "Σ5(100) twist boundary with one Hg", "site": "in place of one Al, 0.1 Å from site 1, with like sites only 2.62 Å apart, 10 neighbours at 2.62–2.96 Å and the next at 3.61", "energy_from_the_grain_eV": -0.492, "k_mesh": [6, 6, 3], "energy_eV": -67323.17879814983, "stress_GPa": [[-0.4251, 0.0157, -0.0174], [0.0157, -0.3878, 0.026], [-0.0174, 0.026, -0.2161]], "total_site_moment_bohr_magnetons": 0.0, "start_made_by": "relaxation in the learned potential PET-OMat", "start_angstrom": {"symbols": ["Al", "Al", "Al", "Al", "Al", "Al", "Al", "Al", "Al", "Al", "Al", "Al", "Al", "Al", "Al", "Al", "Al", "Al", "Al", "Al", "Al", "Al", "Al", "Al", "Al", "Al", "Al", "Al", "Al", "Al", "Al", "Al", "Al", "Al", "Al", "Al", "Al", "Al", "Al", "Al", "Al", "Al", "Al", "Al", "Al", "Al", "Hg", "Al", "Al", "Al", "Al", "Al", "Al", "Al", "Al", "Al", "Al", "Al", "Al", "Al", "Al", "Al", "Al", "Al", "Al", "Al", "Al", "Al", "Al", "Al", "Al", "Al", "Al", "Al", "Al", "Al", "Al", "Al", "Al", "Al", "Al", "Al", "Al", "Al", "Al", "Al", "Al", "Al", "Al", "Al", "Al", "Al", "Al", "Al", "Al", "Al", "Al", "Al", "Al", "Al"], "cell": [[8.470856, -2.823619, 0.0], [2.823619, 8.470856, 0.0], [0.0, 0.0, 20.58118]], "positions": [[8.521699, 2.83961, 16.66396], [2.78229, 2.836101, 16.668436], [2.830736, 5.614108, 16.664883], [8.471587, -2.810091, 16.368223], [8.476942, 0.059722, 16.669505], [9.913686, 4.262767, 18.57275], [4.255374, 4.222784, 18.573285], [7.051565, 1.451854, 18.573592], [1.39062, 1.409787, 18.573172], [9.888284, 1.426619, 18.65651], [8.478662, -2.807632, 0.006797], [8.458506, 0.013153, 0.00374], [8.480379, 2.854812, 0.01393], [2.833482, 2.808729, -0.003808], [2.851243, 5.662216, 0.001369], [1.393303, 1.401798, 2.024496], [9.905144, 1.408956, 1.922613], [9.930289, 4.273031, 2.020222], [4.245573, 4.222933, 2.014682], [7.045692, 1.437931, 2.019628], [2.782725, 2.821443, 3.929073], [2.831771, 5.616658, 3.947307], [5.589625, 2.821686, 4.175407], [8.484773, 0.044481, 3.94139], [8.540914, 2.811921, 3.851633], [3.127525, 6.550561, 14.240431], [8.158239, -0.86084, 14.24391], [7.586097, 3.154317, 14.239175], [9.883315, 1.428531, 14.537754], [3.709622, 2.538148, 14.241342], [7.929471, 1.166427, 12.329585], [1.680439, 2.307931, 12.340109], [9.608371, 3.384506, 12.326572], [3.362928, 4.528449, 12.334297], [5.64735, 2.849676, 12.24274], [9.886374, 1.432575, 10.3178], [3.650784, 2.546668, 10.323641], [3.1293, 6.507, 10.327159], [8.174989, -0.818922, 10.33592], [7.629338, 3.147662, 10.307367], [3.359396, 4.524347, 8.289831], [8.477375, -2.784998, 8.392002], [7.9236, 1.139294, 8.345022], [1.701835, 2.30295, 8.296993], [9.636002, 3.409006, 8.33332], [8.192733, -0.824245, 6.400649], [7.645387, 3.152038, 6.283799], [9.973183, 1.369882, 6.057843], [3.739653, 2.505117, 6.368319], [3.098609, 6.568129, 6.387334], [2.874202, 0.012738, 16.668658], [8.430842, 5.662696, 16.670084], [5.653455, -0.031195, 16.665611], [5.650439, 2.839489, 16.366848], [5.655279, 5.705274, 16.670276], [4.26771, 1.436891, 18.572255], [7.07756, -1.423364, 18.575218], [4.227649, 7.096996, 18.573472], [7.040736, 4.234654, 18.577764], [4.241444, -1.400197, 18.660556], [5.655608, 2.832687, 0.009396], [5.633731, 5.656518, 0.009918], [2.826704, 0.024299, 0.004027], [8.477432, 5.638167, 0.012323], [5.672216, 0.007911, 0.005577], [7.038074, 4.233732, 2.025674], [4.241065, -1.400068, 1.940582], [4.252009, 1.423555, 2.011378], [7.081306, -1.413127, 2.02218], [4.231309, 7.08987, 2.030067], [8.448647, 5.67529, 3.926999], [5.649287, -0.02598, 3.937345], [0.005594, 0.017305, 4.251752], [5.658211, 5.694981, 3.931515], [2.86884, -0.00042, 3.948593], [5.954625, 0.905304, 14.24065], [5.337465, 4.786325, 14.241853], [1.938438, 0.331761, 14.245909], [4.235089, -1.394875, 14.541917], [9.35048, 5.357801, 14.240169], [5.107918, 6.811584, 12.339055], [7.327091, 5.127765, 12.325607], [3.960472, 0.563775, 12.339405], [6.182006, -1.119068, 12.337982], [-0.002543, 0.020287, 12.254798], [4.226607, -1.384078, 10.325556], [9.302062, 5.373779, 10.321822], [5.937087, 0.85813, 10.328393], [5.344662, 4.834309, 10.312978], [1.98564, 0.320546, 10.323278], [6.189786, -1.113771, 8.320709], [5.622417, 2.838821, 8.391381], [5.086615, 6.804193, 8.294836], [7.312811, 5.156337, 8.308061], [3.958498, 0.54625, 8.302953], [5.291263, 4.79625, 6.359502], [1.944105, 0.315521, 6.383204], [4.215635, -1.432179, 6.073474], [9.385671, 5.44732, 6.385334], [5.930203, 0.850159, 6.382242]]}, "relaxed_by_dft_angstrom": {"symbols": ["Al", "Al", "Al", "Al", "Al", "Al", "Al", "Al", "Al", "Al", "Al", "Al", "Al", "Al", "Al", "Al", "Al", "Al", "Al", "Al", "Al", "Al", "Al", "Al", "Al", "Al", "Al", "Al", "Al", "Al", "Al", "Al", "Al", "Al", "Al", "Al", "Al", "Al", "Al", "Al", "Al", "Al", "Al", "Al", "Al", "Al", "Hg", "Al", "Al", "Al", "Al", "Al", "Al", "Al", "Al", "Al", "Al", "Al", "Al", "Al", "Al", "Al", "Al", "Al", "Al", "Al", "Al", "Al", "Al", "Al", "Al", "Al", "Al", "Al", "Al", "Al", "Al", "Al", "Al", "Al", "Al", "Al", "Al", "Al", "Al", "Al", "Al", "Al", "Al", "Al", "Al", "Al", "Al", "Al", "Al", "Al", "Al", "Al", "Al", "Al"], "cell": [[8.470856, -2.823619, 0.0], [2.823619, 8.470856, 0.0], [0.0, 0.0, 20.58118]], "positions": [[8.520134, 2.834058, 16.668652], [2.784168, 2.837115, 16.667959], [2.830482, 5.61458, 16.666209], [8.471416, -2.809183, 16.365913], [8.476002, 0.058282, 16.670159], [9.913022, 4.257785, 18.575649], [4.254862, 4.221054, 18.576291], [7.050486, 1.449415, 18.575982], [1.392327, 1.409045, 18.572678], [9.888939, 1.423675, 18.660905], [8.477793, -2.812444, 0.007927], [8.45694, 0.011092, 0.005658], [8.477571, 2.856631, 0.010179], [2.830026, 2.810575, 0.005154], [2.851978, 5.659607, 0.00851], [1.390172, 1.406253, 2.01984], [9.892895, 1.418117, 1.926441], [9.91998, 4.267249, 2.026257], [4.246493, 4.225635, 2.020014], [7.047808, 1.448621, 2.023775], [2.776114, 2.827756, 3.926271], [2.823787, 5.609304, 3.942161], [5.597468, 2.843074, 4.202685], [8.480244, 0.043581, 3.928756], [8.530455, 2.826612, 3.885659], [3.130002, 6.551871, 14.240593], [8.159008, -0.861461, 14.24101], [7.588395, 3.154824, 14.241591], [9.88082, 1.431353, 14.543182], [3.707264, 2.536622, 14.239318], [7.932972, 1.164234, 12.332906], [1.681698, 2.306636, 12.333376], [9.611493, 3.385785, 12.330268], [3.360552, 4.528469, 12.333702], [5.646502, 2.843225, 12.247827], [9.885161, 1.434116, 10.315821], [3.651055, 2.546231, 10.320759], [3.129353, 6.506395, 10.31955], [8.172593, -0.822234, 10.32358], [7.634567, 3.142595, 10.323338], [3.364045, 4.525413, 8.288587], [8.474335, -2.797601, 8.378823], [7.934215, 1.123201, 8.335658], [1.689097, 2.302316, 8.293682], [9.642503, 3.392077, 8.320727], [8.17377, -0.856324, 6.378044], [7.634749, 3.120663, 6.325539], [9.953401, 1.375021, 6.063547], [3.72021, 2.523139, 6.367377], [3.133025, 6.555289, 6.378755], [2.872332, 0.011761, 16.667758], [8.429863, 5.654772, 16.666595], [5.653042, -0.034567, 16.666621], [5.652648, 2.835067, 16.366733], [5.653934, 5.703028, 16.671198], [4.267665, 1.436465, 18.57354], [7.07818, -1.428847, 18.573065], [4.227376, 7.094539, 18.573511], [7.039795, 4.233323, 18.577173], [4.243316, -1.400374, 18.658606], [5.655562, 2.835015, 0.011865], [5.633476, 5.659734, 0.012225], [2.829553, 0.027996, 0.004972], [8.477433, 5.637688, 0.010196], [5.674857, 0.008414, 0.006001], [7.038307, 4.237535, 2.032257], [4.24193, -1.392492, 1.938995], [4.259449, 1.435669, 2.012167], [7.078493, -1.420225, 2.023626], [4.227028, 7.095527, 2.032999], [8.43953, 5.693549, 3.926128], [5.654997, -0.006911, 3.938536], [0.001952, 0.003673, 4.244177], [5.651774, 5.708831, 3.93693], [2.873354, 0.017522, 3.935135], [5.956081, 0.904851, 14.241169], [5.337124, 4.784084, 14.241492], [1.938927, 0.331465, 14.242682], [4.235402, -1.391856, 14.543285], [9.352413, 5.360938, 14.236307], [5.105869, 6.809224, 12.334708], [7.326452, 5.129786, 12.33145], [3.962799, 0.558085, 12.335785], [6.183777, -1.119214, 12.331351], [-2.6e-05, 0.022573, 12.248812], [4.231178, -1.387577, 10.318619], [9.305941, 5.370889, 10.315556], [5.941138, 0.853203, 10.318529], [5.3448, 4.833365, 10.319286], [1.987171, 0.319837, 10.320044], [6.184562, -1.12469, 8.29727], [5.625869, 2.841606, 8.401301], [5.106118, 6.811031, 8.290593], [7.323642, 5.150336, 8.318173], [3.958684, 0.55776, 8.29936], [5.322356, 4.798798, 6.370649], [1.943028, 0.331705, 6.371621], [4.227988, -1.386809, 6.071043], [9.367894, 5.39605, 6.377595], [5.932852, 0.869064, 6.389911]]}}, {"cell": "Σ5(100) twist boundary with one Hg", "site": "in place of one Al, 0.1 Å from site 2, 12 neighbours at 2.89–3.07 Å and the next at 3.98", "energy_from_the_grain_eV": -0.364, "k_mesh": [6, 6, 3], "energy_eV": -67323.04832934724, "stress_GPa": [[-0.4345, -0.0, 0.0], [-0.0, -0.4345, 0.0], [0.0, 0.0, -0.2865]], "total_site_moment_bohr_magnetons": 0.0, "start_made_by": "relaxation in the learned potential PET-OMat", "start_angstrom": {"symbols": ["Al", "Al", "Al", "Al", "Al", "Al", "Al", "Al", "Al", "Al", "Al", "Al", "Al", "Al", "Al", "Al", "Al", "Al", "Al", "Al", "Al", "Al", "Al", "Al", "Al", "Al", "Al", "Al", "Al", "Al", "Al", "Al", "Al", "Al", "Al", "Al", "Al", "Al", "Al", "Al", "Al", "Al", "Al", "Al", "Al", "Al", "Al", "Al", "Al", "Al", "Al", "Al", "Al", "Al", "Al", "Al", "Al", "Al", "Al", "Al", "Al", "Al", "Al", "Al", "Al", "Al", "Al", "Al", "Al", "Al", "Al", "Al", "Hg", "Al", "Al", "Al", "Al", "Al", "Al", "Al", "Al", "Al", "Al", "Al", "Al", "Al", "Al", "Al", "Al", "Al", "Al", "Al", "Al", "Al", "Al", "Al", "Al", "Al", "Al", "Al"], "cell": [[8.470856, -2.823619, 0.0], [2.823619, 8.470856, 0.0], [0.0, 0.0, 20.58118]], "positions": [[8.52139, 2.840231, 16.660336], [2.779326, 2.838682, 16.660336], [2.8273, 5.61799, 16.660536], [8.473976, -2.807781, 16.361486], [8.473416, 0.060922, 16.660536], [9.913703, 4.265093, 18.571104], [4.253485, 4.22551, 18.56334], [7.047231, 1.453404, 18.56334], [1.387012, 1.413819, 18.571104], [9.885786, 1.427647, 18.649372], [8.473976, -2.807781, 0.016029], [8.451801, 0.022159, -0.005169], [8.470937, 2.858531, -0.005804], [2.829778, 2.820381, -0.005804], [2.848915, 5.656754, -0.005169], [1.407865, 1.43163, 1.998831], [9.885786, 1.427647, 1.932388], [9.89285, 4.247283, 1.998831], [4.242434, 4.212116, 2.020093], [7.058282, 1.466798, 2.020093], [2.782588, 2.810777, 3.939997], [2.820739, 5.566294, 3.947841], [5.650358, 2.839457, 4.242608], [8.479977, 0.112618, 3.947841], [8.518128, 2.868136, 3.939997], [3.134938, 6.547702, 14.234541], [8.165778, -0.868789, 14.234541], [7.591691, 3.148351, 14.235948], [9.885786, 1.427647, 14.532862], [3.709024, 2.530562, 14.235948], [7.936376, 1.155265, 12.331131], [1.684912, 2.297676, 12.326449], [9.615803, 3.381237, 12.326449], [3.364339, 4.523648, 12.331131], [5.650358, 2.839457, 12.247546], [9.885786, 1.427647, 10.32148], [3.663348, 2.536794, 10.325825], [3.123974, 6.503761, 10.303312], [8.176741, -0.824847, 10.303312], [7.637367, 3.14212, 10.325825], [3.375437, 4.504539, 8.319351], [8.473976, -2.807781, 8.348653], [7.925278, 1.174374, 8.319351], [1.686752, 2.308208, 8.300589], [9.613963, 3.370706, 8.300589], [8.160511, -0.809527, 6.422534], [7.587117, 3.13731, 6.381912], [9.885786, 1.427647, 6.076769], [3.713598, 2.541604, 6.381912], [3.140205, 6.48844, 6.422534], [2.871823, 0.016398, 16.660536], [8.428892, 5.662515, 16.660536], [5.651131, -0.031575, 16.660336], [5.650358, 2.839457, 16.360176], [5.649584, 5.710488, 16.660336], [4.264304, 1.442584, 18.56334], [7.075995, -1.423888, 18.571104], [4.22472, 7.102802, 18.571104], [7.03641, 4.236329, 18.56334], [4.238548, -1.395971, 18.649372], [5.650358, 2.839457, -0.00034], [5.631283, 5.660037, -0.005804], [2.83306, 0.038013, -0.005169], [8.467655, 5.6409, -0.005169], [5.669432, 0.018876, -0.005804], [7.023015, 4.24738, 2.020093], [4.238548, -1.395971, 1.932388], [4.277699, 1.431533, 2.020093], [7.058185, -1.403035, 1.998831], [4.24253, 7.081949, 1.998831], [8.377196, 5.669076, 3.947841], [5.679036, -0.028312, 3.939997], [0.00312, 0.015838, 4.328429], [5.621679, 5.707226, 3.939997], [2.923519, 0.009837, 3.947841], [5.959252, 0.898123, 14.235948], [5.341463, 4.780791, 14.235948], [1.942112, 0.324037, 14.234541], [4.238548, -1.395971, 14.532862], [9.358602, 5.354876, 14.234541], [5.108576, 6.804902, 12.326449], [7.334549, 5.125476, 12.331131], [3.966166, 0.553439, 12.331131], [6.192138, -1.125989, 12.326449], [0.00312, 0.015838, 12.23717], [4.238548, -1.395971, 10.32148], [9.314661, 5.36584, 10.303312], [5.953021, 0.852446, 10.325825], [5.347694, 4.826467, 10.325825], [1.986054, 0.313074, 10.303312], [6.181606, -1.124149, 8.300589], [5.650358, 2.839457, 8.386566], [5.119108, 6.803062, 8.300589], [7.31544, 5.114377, 8.319351], [3.985275, 0.564537, 8.319351], [5.352505, 4.776216, 6.381912], [2.001374, 0.329305, 6.422534], [4.238548, -1.395971, 6.076769], [9.29934, 5.349609, 6.422534], [5.948211, 0.902697, 6.381912]]}, "relaxed_by_dft_angstrom": {"symbols": ["Al", "Al", "Al", "Al", "Al", "Al", "Al", "Al", "Al", "Al", "Al", "Al", "Al", "Al", "Al", "Al", "Al", "Al", "Al", "Al", "Al", "Al", "Al", "Al", "Al", "Al", "Al", "Al", "Al", "Al", "Al", "Al", "Al", "Al", "Al", "Al", "Al", "Al", "Al", "Al", "Al", "Al", "Al", "Al", "Al", "Al", "Al", "Al", "Al", "Al", "Al", "Al", "Al", "Al", "Al", "Al", "Al", "Al", "Al", "Al", "Al", "Al", "Al", "Al", "Al", "Al", "Al", "Al", "Al", "Al", "Al", "Al", "Hg", "Al", "Al", "Al", "Al", "Al", "Al", "Al", "Al", "Al", "Al", "Al", "Al", "Al", "Al", "Al", "Al", "Al", "Al", "Al", "Al", "Al", "Al", "Al", "Al", "Al", "Al", "Al"], "cell": [[8.470856, -2.823619, 0.0], [2.823619, 8.470856, 0.0], [0.0, 0.0, 20.58118]], "positions": [[8.521769, 2.841337, 16.660118], [2.778947, 2.837576, 16.660118], [2.827012, 5.619361, 16.663564], [8.473976, -2.807781, 16.363044], [8.473703, 0.059552, 16.663564], [9.912598, 4.266055, 18.573385], [4.252687, 4.225155, 18.56493], [7.048028, 1.453759, 18.56493], [1.388117, 1.412858, 18.573385], [9.885786, 1.427647, 18.652472], [8.473976, -2.807781, 0.013892], [8.453801, 0.022373, -0.000325], [8.472037, 2.860654, -0.002083], [2.828678, 2.818259, -0.002083], [2.846914, 5.65654, -0.000325], [1.405059, 1.430634, 2.003332], [9.885786, 1.427647, 1.935371], [9.895656, 4.24828, 2.003332], [4.251387, 4.220154, 2.017388], [7.049329, 1.45876, 2.017388], [2.789785, 2.83297, 3.931578], [2.830083, 5.579929, 3.945685], [5.650358, 2.839457, 4.246527], [8.470632, 0.098984, 3.945685], [8.51093, 2.845943, 3.931578], [3.138081, 6.547426, 14.23647], [8.162634, -0.868513, 14.23647], [7.591455, 3.149112, 14.23392], [9.885786, 1.427647, 14.537015], [3.70926, 2.529802, 14.23392], [7.936203, 1.156766, 12.330455], [1.683987, 2.301027, 12.328728], [9.616729, 3.377887, 12.328728], [3.364512, 4.522148, 12.330455], [5.650358, 2.839457, 12.244972], [9.885786, 1.427647, 10.315221], [3.664227, 2.538768, 10.316812], [3.125441, 6.498116, 10.313422], [8.175274, -0.819203, 10.313422], [7.636488, 3.140145, 10.316812], [3.367391, 4.507132, 8.305826], [8.473976, -2.807781, 8.379707], [7.933324, 1.171781, 8.305826], [1.689973, 2.30235, 8.302419], [9.610742, 3.376563, 8.302419], [8.172955, -0.820943, 6.422998], [7.593115, 3.147682, 6.376554], [9.885786, 1.427647, 6.071261], [3.7076, 2.531231, 6.376554], [3.12776, 6.499857, 6.422998], [2.870453, 0.016111, 16.663564], [8.430262, 5.662802, 16.663564], [5.652238, -0.031954, 16.660118], [5.650358, 2.839457, 16.353754], [5.648477, 5.710868, 16.660118], [4.264659, 1.441786, 18.56493], [7.076956, -1.422783, 18.573385], [4.223759, 7.101697, 18.573385], [7.036056, 4.237127, 18.56493], [4.238548, -1.395971, 18.652472], [5.650358, 2.839457, -8.6e-05], [5.62916, 5.661136, -0.002083], [2.833274, 0.036013, -0.000325], [8.467441, 5.6429, -0.000325], [5.671555, 0.017777, -0.002083], [7.031055, 4.238428, 2.017388], [4.238548, -1.395971, 1.935371], [4.269661, 1.440486, 2.017388], [7.05918, -1.405842, 2.003332], [4.241535, 7.084755, 2.003332], [8.39083, 5.659731, 3.945685], [5.656844, -0.021116, 3.931578], [0.00312, 0.015838, 4.339254], [5.643871, 5.70003, 3.931578], [2.909885, 0.019182, 3.945685], [5.960013, 0.898359, 14.23392], [5.340703, 4.780554, 14.23392], [1.942388, 0.327181, 14.23647], [4.238548, -1.395971, 14.537015], [9.358327, 5.351733, 14.23647], [5.111928, 6.805828, 12.328728], [7.333048, 5.125302, 12.330455], [3.967667, 0.553611, 12.330455], [6.188788, -1.126914, 12.328728], [0.00312, 0.015838, 12.243764], [4.238548, -1.395971, 10.315221], [9.309017, 5.364373, 10.313422], [5.951046, 0.853326, 10.316812], [5.349669, 4.825587, 10.316812], [1.991698, 0.31454, 10.313422], [6.187464, -1.120928, 8.302419], [5.650358, 2.839457, 8.376639], [5.113251, 6.799841, 8.302419], [7.318033, 5.122423, 8.305826], [3.982682, 0.556491, 8.305826], [5.342132, 4.782214, 6.376554], [1.989957, 0.316859, 6.422998], [4.238548, -1.395971, 6.071261], [9.310758, 5.362054, 6.422998], [5.958583, 0.896699, 6.376554]]}}, {"cell": "Σ5(100) twist boundary with one Hg", "site": "in place of one Al, 0.1 Å from site 3, with like sites only 2.79 Å apart, 12 neighbours at 2.78–2.99 Å and the next at 3.90", "energy_from_the_grain_eV": -0.02, "k_mesh": [6, 6, 3], "energy_eV": -67322.70346865416, "stress_GPa": [[-0.4904, -0.0072, 0.0972], [-0.0072, -0.5082, -0.0837], [0.0972, -0.0837, -0.3208]], "total_site_moment_bohr_magnetons": 0.0, "start_made_by": "relaxation in the learned potential PET-OMat", "start_angstrom": {"symbols": ["Al", "Al", "Al", "Al", "Al", "Al", "Al", "Al", "Al", "Al", "Al", "Al", "Al", "Al", "Al", "Al", "Al", "Al", "Al", "Al", "Al", "Al", "Al", "Al", "Al", "Al", "Al", "Al", "Al", "Al", "Al", "Al", "Al", "Al", "Al", "Al", "Al", "Al", "Al", "Al", "Al", "Al", "Hg", "Al", "Al", "Al", "Al", "Al", "Al", "Al", "Al", "Al", "Al", "Al", "Al", "Al", "Al", "Al", "Al", "Al", "Al", "Al", "Al", "Al", "Al", "Al", "Al", "Al", "Al", "Al", "Al", "Al", "Al", "Al", "Al", "Al", "Al", "Al", "Al", "Al", "Al", "Al", "Al", "Al", "Al", "Al", "Al", "Al", "Al", "Al", "Al", "Al", "Al", "Al", "Al", "Al", "Al", "Al", "Al", "Al"], "cell": [[8.470856, -2.823619, 0.0], [2.823619, 8.470856, 0.0], [0.0, 0.0, 20.58118]], "positions": [[8.541653, 2.829106, 16.663782], [2.803189, 2.827514, 16.681396], [2.858971, 5.602546, 16.665819], [8.478148, -2.816883, 16.378453], [8.508827, 0.04641, 16.679588], [9.941216, 4.24561, 18.576127], [4.283638, 4.208869, 18.57959], [7.08148, 1.434566, 18.576564], [1.42163, 1.395006, 18.584833], [9.919612, 1.414959, 18.662212], [8.511456, -2.832678, 0.010465], [8.494853, -0.006917, 0.011512], [8.511814, 2.834791, 0.007727], [2.867086, 2.794437, 0.006446], [2.889074, 5.645498, 0.00589], [1.441122, 1.383278, 2.018967], [9.940149, 1.408485, 1.929241], [9.955196, 4.232625, 2.024835], [4.2949, 4.207472, 2.0129], [7.087594, 1.419583, 2.017594], [2.833073, 2.81665, 3.918407], [2.898535, 5.607252, 3.945161], [5.644952, 2.800875, 4.209203], [8.533127, 0.027885, 3.906788], [8.556466, 2.795423, 3.913667], [3.100519, 6.564193, 14.247075], [8.129748, -0.845248, 14.249161], [7.570537, 3.158492, 14.24741], [9.871623, 1.426283, 14.540687], [3.688283, 2.542475, 14.247565], [7.899659, 1.179063, 12.32184], [1.65121, 2.314469, 12.346225], [9.582125, 3.399292, 12.336329], [3.334827, 4.543099, 12.351278], [5.612767, 2.868123, 12.262326], [9.869342, 1.452164, 10.344991], [3.624188, 2.565417, 10.334848], [3.087301, 6.539194, 10.324086], [8.128958, -0.805653, 10.349699], [7.581664, 3.18507, 10.344507], [3.300151, 4.557932, 8.304032], [8.451586, -2.744323, 8.392724], [7.952294, 1.228536, 8.106771], [1.688167, 2.275112, 8.304184], [9.594738, 3.483264, 8.317412], [8.126468, -0.91547, 6.298143], [7.513071, 3.308008, 6.253114], [9.929125, 1.437702, 5.978032], [3.663586, 2.556293, 6.389386], [3.075118, 6.583011, 6.392242], [2.895538, 0.004515, 16.670152], [8.449915, 5.652739, 16.683689], [5.685093, -0.042425, 16.660974], [5.658309, 2.828662, 16.374356], [5.683891, 5.695579, 16.687178], [4.297524, 1.421138, 18.574468], [7.107678, -1.437595, 18.581142], [4.255818, 7.085405, 18.577685], [7.068643, 4.216555, 18.58397], [4.27432, -1.408099, 18.664803], [5.68401, 2.813652, 0.008035], [5.672461, 5.643241, 0.008621], [2.868384, 0.010713, 0.010737], [8.512168, 5.618549, 0.011406], [5.710326, -0.008374, 0.011584], [7.078005, 4.204905, 2.015611], [4.28382, -1.421093, 1.945171], [4.308512, 1.407003, 2.026042], [7.119908, -1.457192, 2.019872], [4.277041, 7.077391, 2.027429], [8.466025, 5.618482, 3.937314], [5.713056, -0.081089, 3.938089], [0.033208, -0.028689, 4.21676], [5.709543, 5.67264, 3.926557], [2.922722, -0.006447, 3.954592], [5.931328, 0.916467, 14.235483], [5.307519, 4.798109, 14.264627], [1.917347, 0.340082, 14.261562], [4.225139, -1.393442, 14.547902], [9.333221, 5.367439, 14.248664], [5.075051, 6.821918, 12.347621], [7.291423, 5.144255, 12.35418], [3.929317, 0.569935, 12.345319], [6.148363, -1.111584, 12.344911], [-0.030458, 0.033689, 12.263714], [4.193228, -1.392615, 10.325354], [9.267436, 5.393425, 10.334248], [5.887074, 0.87309, 10.345993], [5.29264, 4.854132, 10.325317], [1.961013, 0.334863, 10.335549], [6.125791, -1.127926, 8.29416], [5.575334, 2.895941, 8.37494], [5.069588, 6.830193, 8.296531], [7.270465, 5.131473, 8.297546], [3.944208, 0.573852, 8.317973], [5.244865, 4.817569, 6.363115], [1.935183, 0.323022, 6.368937], [4.212557, -1.434652, 6.076646], [9.332004, 5.392469, 6.389644], [5.829869, 0.909802, 6.337445]]}, "relaxed_by_dft_angstrom": {"symbols": ["Al", "Al", "Al", "Al", "Al", "Al", "Al", "Al", "Al", "Al", "Al", "Al", "Al", "Al", "Al", "Al", "Al", "Al", "Al", "Al", "Al", "Al", "Al", "Al", "Al", "Al", "Al", "Al", "Al", "Al", "Al", "Al", "Al", "Al", "Al", "Al", "Al", "Al", "Al", "Al", "Al", "Al", "Hg", "Al", "Al", "Al", "Al", "Al", "Al", "Al", "Al", "Al", "Al", "Al", "Al", "Al", "Al", "Al", "Al", "Al", "Al", "Al", "Al", "Al", "Al", "Al", "Al", "Al", "Al", "Al", "Al", "Al", "Al", "Al", "Al", "Al", "Al", "Al", "Al", "Al", "Al", "Al", "Al", "Al", "Al", "Al", "Al", "Al", "Al", "Al", "Al", "Al", "Al", "Al", "Al", "Al", "Al", "Al", "Al", "Al"], "cell": [[8.470856, -2.823619, 0.0], [2.823619, 8.470856, 0.0], [0.0, 0.0, 20.58118]], "positions": [[8.544339, 2.823302, 16.666534], [2.806327, 2.824425, 16.678577], [2.860618, 5.5989, 16.66675], [8.49045, -2.819745, 16.373122], [8.508539, 0.044247, 16.676604], [9.943695, 4.243005, 18.578024], [4.286445, 4.205839, 18.580269], [7.083465, 1.432072, 18.577937], [1.420966, 1.393358, 18.580764], [9.919659, 1.411963, 18.665384], [8.511565, -2.834057, 0.010261], [8.493149, -0.006957, 0.01271], [8.512033, 2.835138, 0.013174], [2.864955, 2.794328, 0.011297], [2.887062, 5.640445, 0.010671], [1.43101, 1.384701, 2.021816], [9.930286, 1.406567, 1.939288], [9.952338, 4.235269, 2.028152], [4.296036, 4.200189, 2.014601], [7.086848, 1.42662, 2.028039], [2.833261, 2.813015, 3.91616], [2.894329, 5.600257, 3.935684], [5.670279, 2.814711, 4.227601], [8.526596, 0.034634, 3.918289], [8.560145, 2.807546, 3.930694], [3.100626, 6.56513, 14.246476], [8.130496, -0.846151, 14.245551], [7.56815, 3.165118, 14.250423], [9.866433, 1.432703, 14.544154], [3.684997, 2.54532, 14.240265], [7.899425, 1.178628, 12.32831], [1.652694, 2.316577, 12.339059], [9.580668, 3.400831, 12.336893], [3.330865, 4.544809, 12.344191], [5.612452, 2.862479, 12.255397], [9.867287, 1.454449, 10.341822], [3.620712, 2.566287, 10.323345], [3.08458, 6.528573, 10.325276], [8.135731, -0.814543, 10.338584], [7.588871, 3.189951, 10.346523], [3.317581, 4.55981, 8.299418], [8.449294, -2.77181, 8.382068], [7.926986, 1.206931, 8.172282], [1.685445, 2.28956, 8.295473], [9.598489, 3.455575, 8.300772], [8.126463, -0.904333, 6.315439], [7.533587, 3.269563, 6.293791], [9.933854, 1.442387, 5.984901], [3.667802, 2.561047, 6.385067], [3.084594, 6.57569, 6.376243], [2.897076, 0.003348, 16.669837], [8.455707, 5.648037, 16.679471], [5.686859, -0.045948, 16.663822], [5.666595, 2.826132, 16.372252], [5.68558, 5.689792, 16.682942], [4.297419, 1.419551, 18.576774], [7.109721, -1.439943, 18.579953], [4.25745, 7.080855, 18.575317], [7.070725, 4.214167, 18.581663], [4.275079, -1.41196, 18.663533], [5.689441, 2.81313, 0.011102], [5.670639, 5.641996, 0.010033], [2.865677, 0.013019, 0.00796], [8.51129, 5.618994, 0.013953], [5.711166, -0.007434, 0.012469], [7.078048, 4.207588, 2.022616], [4.279995, -1.419607, 1.942182], [4.304869, 1.40774, 2.027092], [7.117057, -1.449951, 2.023691], [4.267485, 7.076756, 2.023041], [8.462019, 5.630642, 3.933374], [5.702149, -0.067105, 3.940534], [0.023053, -0.015914, 4.226598], [5.701477, 5.676404, 3.922013], [2.903417, -0.009509, 3.941965], [5.92688, 0.916253, 14.2374], [5.304216, 4.796473, 14.257951], [1.919393, 0.344303, 14.259325], [4.22023, -1.388747, 14.553789], [9.334461, 5.372501, 14.240534], [5.076468, 6.82405, 12.348934], [7.295516, 5.145681, 12.348673], [3.930621, 0.569389, 12.34214], [6.15144, -1.108847, 12.337343], [-0.027195, 0.034914, 12.257738], [4.19452, -1.380564, 10.323772], [9.269294, 5.389305, 10.320988], [5.88686, 0.871216, 10.336617], [5.302932, 4.858673, 10.328526], [1.95835, 0.335495, 10.326051], [6.121571, -1.139159, 8.291972], [5.56889, 2.903451, 8.37967], [5.063032, 6.83036, 8.295024], [7.274906, 5.147845, 8.297094], [3.930236, 0.567302, 8.299026], [5.263458, 4.817673, 6.359577], [1.92598, 0.342405, 6.362253], [4.208986, -1.409862, 6.06747], [9.323073, 5.38003, 6.387443], [5.853652, 0.915254, 6.347228]]}}], "run_times": ["r²SCAN equation of state in the DFT code (1 atoms): 5 s on 16 vCPUs (AMD EPYC).", "vibrations with the learned potential PET-OMat (108 atoms): 67 s on 16 vCPUs (Intel Xeon).", "search for sites, and vibrations, with the learned potential PET-OMat, 4 runs (88 to 108 atoms): 92 to 246 s each on 16 vCPUs (AMD EPYC, Intel Xeon).", "r²SCAN relaxation, 16 runs (88 to 108 atoms): 35 to 981 s each on 16 vCPUs (AMD EPYC, Intel Xeon).", "search for the boundary's structure with the learned potential PET-OMat, 3 runs (88 to 100 atoms): 37 to 52 s each on 16 vCPUs (Intel Xeon)."]}